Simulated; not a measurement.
{"material": "Zn in Pd at 900 K", "family": "solutes at the grain boundaries of liners, plugs and other chip metals", "design": {"metal": "Pd", "solute": "Zn", "kelvin": 900}, "subject": "A solute's segregation to high-angle grain boundaries of a metal", "method": "The DFT code: r²SCAN with PAW at 420 eV and Gaussian smearing of 0.2 eV, extrapolated to none, with spin where the host is Co, and a starting spin on solutes that may keep one. One solute lies in a crystal of 96 to 128 atoms, or at one of three high-angle boundaries in a periodic bicrystal of 80 to 112. The learned potential PET-OMat (or PET-MAD, for Ti, and for O and F in Co, Mo and W) picks up to four sites at each, and DFT relaxes them. The boundaries' widths, the harmonic vibrations and the thermal expansion come from such a potential. White and Coghlan's isotherm combines the sites. Each energy is corrected, from DFT's stress, for the strain that the cell would release if the grain could swell or the boundary widen. The boundary's stiffness is the potential's.", "check_against_measurements": {"summary": "No usable free energy of one solute was found measured in any of these metals, so the checks are on others. On fourteen pairs in Cu, Ni, Al, Pt and Nb, the change between two solutes was 0.28 eV off, against 0.46 for predicting no change, and on ten in Fe it was 0.55 against 0.35, mostly since P and S were 1.1 and 0.7 eV too strong, with nearly every large change in the right direction. The measured values were about 0.6 of ours, so the error grows with the strength. Four pairs in hcp metals were checked, which is too few for a verdict. Ca and Y in Mg (−0.37 and −0.25 eV) were near the −0.32 and −0.27 that we derived from single boundaries' profiles (Mouhib 2024, whose own value from the peak is about −0.16, and Robson 2016). Co and Cr in Zr were too strong by 1.2 and 0.5 eV, against tracer diffusion's −0.07 and 0 (Corvalán Moya 2007), and the cause is unchecked. In an as-grown Ru film, which needn't be at equilibrium, one impurity that segregates in our calculation wasn't enriched at the boundaries (Wang and co-workers). Nothing checks the deepest site or the added volume, and the clean boundaries' energies, which the reports print, failed a check against hot metals, by threefold in W and Mo.", "properties": {"free energy of segregation to the boundaries": {"bar": "unchecked", "least_change_taken_as_resolved": "0.7 eV"}}, "failed": {"a clean boundary's energy": "an error in a change of 0.60 in the logarithm, against a bar of 0.30 and 0.50 for predicting no change"}}, "limits": "Three ordered boundaries stand for a polycrystal's. The sites fill independently, so solutes neither attract nor repel one another, beyond their own images 5 to 10 Å away. Whether the solute would dissolve or precipitate isn't tested. A site is set aside if the boundary rebuilds around it and stays so without the solute. In the small cell one grain can slide about 1 Å towards a solute. Such sites are kept, and their number is rough. A solute with no preference comes out near −0.05 eV, since the sites that are counted can make several monolayers. The boundaries in Ti, hcp Co and Au include twins or other boundaries of low energy, since some that are more general rebuild in the potential. r²SCAN in the DFT code gives hcp Co a fault of −75 mJ/m², against a measured 27 (Korner 1983), and magnetises Pd, which is held nonmagnetic here. The causes are unchecked. A solute with spin starts from one state in each cell, and no lower one is sought. In test cells of non-magnetic metals, of which only Cu's had a grain boundary, other starts lowered none by more than 0.13 eV, except Co in Au (0.7 eV). At the twist boundaries of Ti and hcp Co, the k-mesh lacks some of the cell's symmetry along its long axis, which the DFT code may warn of. The effect wasn't measured.", "values": [{"property": "volume that one dissolved atom adds", "value": -1.785, "unit": "Å³"}, {"property": "free energy of segregation to the boundaries", "value": -0.092, "unit": "eV"}, {"property": "segregation energy at the deepest site that was calculated", "value": -0.234, "unit": "eV"}], "free_energy_of_segregation_eV_by_kelvin": {"400": -0.111, "500": -0.102, "600": -0.097, "700": -0.094, "800": -0.092, "900": -0.092}, "report": "Pd is fcc here, with a = 3.908 Å and a bulk modulus of 184 GPa.\nIn the grain, Zn (in place of one Pd, 12 neighbours at 2.74 Å and the next at 3.91) changes the volume by -1.79 Å³, or -12% of one Pd atom's. The learned potential PET-OMat relaxed that cell, and r²SCAN's forces on it were too small to ask for a further step.\nThe energy to move one Zn from the grain to each site, without vibrations, so that a negative one attracts it. The learned potential PET-OMat picked and first relaxed these sites, and r²SCAN in the DFT code relaxed them further wherever its forces asked for that. A site's number names a place in that clean boundary, and is the same for every solute in this metal. Its count can take in other sites that are nearly alike.\n  Σ5(210) tilt, clean 0.96 J/m² at 0 K:\n    -0.23 eV, counted as 11.7 sites/nm² (in place of one Pd, 0.1 Å from site 2, 10 neighbours at 2.40–2.92 Å and the next at 3.71)\n    -0.11 eV, counted as 5.9 sites/nm² (interstitial, 11 neighbours at 2.39–3.25 Å and the next at 3.84)\n    -0.03 eV, counted as 23.4 sites/nm² (in place of one Pd, 0.1 Å from site 8, with like sites only 2.73 Å apart, 12 neighbours at 2.61–2.85 Å and the next at 3.85)\n  Σ9(221) tilt, clean 0.80 J/m² at 0 K:\n    -0.13 eV, counted as 8.7 sites/nm² (in place of one Pd, 0.1 Å from site 1, with like sites only 2.76 Å apart, 10 neighbours at 2.49–2.76 Å and the next at 3.81)\n    -0.02 eV, counted as 8.7 sites/nm² (in place of one Pd, 0.0 Å from site 8, with like sites only 2.76 Å apart, 12 neighbours at 2.65–2.79 Å and the next at 3.88)\n    -0.01 eV, counted as 8.7 sites/nm² (in place of one Pd, 0.0 Å from site 6, with like sites only 2.76 Å apart, 11 neighbours at 2.65–2.78 Å and the next at 3.86)\n    +0.32 eV, counted as 8.7 sites/nm² (interstitial, with like sites only 2.75 Å apart, 8 neighbours at 2.35–2.55 Å and the next at 3.43)\n  Σ5(100) twist, clean 0.73 J/m² at 0 K:\n    -0.05 eV, counted as 21.0 sites/nm² (in place of one Pd, 0.0 Å from site 3, with like sites only 2.72 Å apart, 12 neighbours at 2.67–2.86 Å and the next at 3.86)\n    -0.02 eV, counted as 21.0 sites/nm² (in place of one Pd, 0.1 Å from site 1, with like sites only 2.55 Å apart, 10 neighbours at 2.48–2.86 Å and the next at 3.61)\n    +0.10 eV, counted as 5.2 sites/nm² (in place of one Pd, 0.0 Å from site 4, 12 neighbours at 2.70–2.75 Å and the next at 3.81)\nTo the three boundaries together, at 900 K and a quarter of a monolayer, the free energy of segregation is -0.09 eV. It would be -0.17 without the vibrations and thermal expansion, which are the learned potential's, on the structures that it relaxed.", "cells": [{"cell": "clean grain", "k_mesh": [6, 6, 6], "energy_eV": -754458.8097940629, "stress_GPa": [[-0.1881, 0.0, 0.0], [0.0, -0.1881, -0.0], [0.0, -0.0, -0.1881]], "total_site_moment_bohr_magnetons": 0.0, "start_made_by": "the ideal lattice", "start_angstrom": {"symbols": ["Pd", "Pd", "Pd", "Pd", "Pd", "Pd", "Pd", "Pd", "Pd", "Pd", "Pd", "Pd", "Pd", "Pd", "Pd", "Pd", "Pd", "Pd", "Pd", "Pd", "Pd", "Pd", "Pd", "Pd", "Pd", "Pd", "Pd", "Pd", "Pd", "Pd", "Pd", "Pd", "Pd", "Pd", "Pd", "Pd", "Pd", "Pd", "Pd", "Pd", "Pd", "Pd", "Pd", "Pd", "Pd", "Pd", "Pd", "Pd", "Pd", "Pd", "Pd", "Pd", "Pd", "Pd", "Pd", "Pd", "Pd", "Pd", "Pd", "Pd", "Pd", "Pd", "Pd", "Pd", "Pd", "Pd", "Pd", "Pd", "Pd", "Pd", "Pd", "Pd", "Pd", "Pd", "Pd", "Pd", "Pd", "Pd", "Pd", "Pd", "Pd", "Pd", "Pd", "Pd", "Pd", "Pd", "Pd", "Pd", "Pd", "Pd", "Pd", "Pd", "Pd", "Pd", "Pd", "Pd", "Pd", "Pd", "Pd", "Pd", "Pd", "Pd", "Pd", "Pd", "Pd", "Pd", "Pd", "Pd"], "cell": [[11.7243, 0.0, 0.0], [0.0, 11.7243, 0.0], [0.0, 0.0, 11.7243]], "positions": [[0.0, 0.0, 0.0], [0.0, 1.95405, 1.95405], [1.95405, 0.0, 1.95405], [1.95405, 1.95405, 0.0], [0.0, 0.0, 3.9081], [0.0, 1.95405, 5.86215], [1.95405, 0.0, 5.86215], [1.95405, 1.95405, 3.9081], [0.0, 0.0, 7.8162], [0.0, 1.95405, 9.77025], [1.95405, 0.0, 9.77025], [1.95405, 1.95405, 7.8162], [0.0, 3.9081, 0.0], [0.0, 5.86215, 1.95405], [1.95405, 3.9081, 1.95405], [1.95405, 5.86215, 0.0], [0.0, 3.9081, 3.9081], [0.0, 5.86215, 5.86215], [1.95405, 3.9081, 5.86215], [1.95405, 5.86215, 3.9081], [0.0, 3.9081, 7.8162], [0.0, 5.86215, 9.77025], [1.95405, 3.9081, 9.77025], [1.95405, 5.86215, 7.8162], [0.0, 7.8162, 0.0], [0.0, 9.77025, 1.95405], [1.95405, 7.8162, 1.95405], [1.95405, 9.77025, 0.0], [0.0, 7.8162, 3.9081], [0.0, 9.77025, 5.86215], [1.95405, 7.8162, 5.86215], [1.95405, 9.77025, 3.9081], [0.0, 7.8162, 7.8162], [0.0, 9.77025, 9.77025], [1.95405, 7.8162, 9.77025], [1.95405, 9.77025, 7.8162], [3.9081, 0.0, 0.0], [3.9081, 1.95405, 1.95405], [5.86215, 0.0, 1.95405], [5.86215, 1.95405, 0.0], [3.9081, 0.0, 3.9081], [3.9081, 1.95405, 5.86215], [5.86215, 0.0, 5.86215], [5.86215, 1.95405, 3.9081], [3.9081, 0.0, 7.8162], [3.9081, 1.95405, 9.77025], [5.86215, 0.0, 9.77025], [5.86215, 1.95405, 7.8162], [3.9081, 3.9081, 0.0], [3.9081, 5.86215, 1.95405], [5.86215, 3.9081, 1.95405], [5.86215, 5.86215, 0.0], [3.9081, 3.9081, 3.9081], [3.9081, 5.86215, 5.86215], [5.86215, 3.9081, 5.86215], [5.86215, 5.86215, 3.9081], [3.9081, 3.9081, 7.8162], [3.9081, 5.86215, 9.77025], [5.86215, 3.9081, 9.77025], [5.86215, 5.86215, 7.8162], [3.9081, 7.8162, 0.0], [3.9081, 9.77025, 1.95405], [5.86215, 7.8162, 1.95405], [5.86215, 9.77025, 0.0], [3.9081, 7.8162, 3.9081], [3.9081, 9.77025, 5.86215], [5.86215, 7.8162, 5.86215], [5.86215, 9.77025, 3.9081], [3.9081, 7.8162, 7.8162], [3.9081, 9.77025, 9.77025], [5.86215, 7.8162, 9.77025], [5.86215, 9.77025, 7.8162], [7.8162, 0.0, 0.0], [7.8162, 1.95405, 1.95405], [9.77025, 0.0, 1.95405], [9.77025, 1.95405, 0.0], [7.8162, 0.0, 3.9081], [7.8162, 1.95405, 5.86215], [9.77025, 0.0, 5.86215], [9.77025, 1.95405, 3.9081], [7.8162, 0.0, 7.8162], [7.8162, 1.95405, 9.77025], [9.77025, 0.0, 9.77025], [9.77025, 1.95405, 7.8162], [7.8162, 3.9081, 0.0], [7.8162, 5.86215, 1.95405], [9.77025, 3.9081, 1.95405], [9.77025, 5.86215, 0.0], [7.8162, 3.9081, 3.9081], [7.8162, 5.86215, 5.86215], [9.77025, 3.9081, 5.86215], [9.77025, 5.86215, 3.9081], [7.8162, 3.9081, 7.8162], [7.8162, 5.86215, 9.77025], [9.77025, 3.9081, 9.77025], [9.77025, 5.86215, 7.8162], [7.8162, 7.8162, 0.0], [7.8162, 9.77025, 1.95405], [9.77025, 7.8162, 1.95405], [9.77025, 9.77025, 0.0], [7.8162, 7.8162, 3.9081], [7.8162, 9.77025, 5.86215], [9.77025, 7.8162, 5.86215], [9.77025, 9.77025, 3.9081], [7.8162, 7.8162, 7.8162], [7.8162, 9.77025, 9.77025], [9.77025, 7.8162, 9.77025], [9.77025, 9.77025, 7.8162]]}, "relaxed_by_dft_angstrom": {"symbols": ["Pd", "Pd", "Pd", "Pd", "Pd", "Pd", "Pd", "Pd", "Pd", "Pd", "Pd", "Pd", "Pd", "Pd", "Pd", "Pd", "Pd", "Pd", "Pd", "Pd", "Pd", "Pd", "Pd", "Pd", "Pd", "Pd", "Pd", "Pd", "Pd", "Pd", "Pd", "Pd", "Pd", "Pd", "Pd", "Pd", "Pd", "Pd", "Pd", "Pd", "Pd", "Pd", "Pd", "Pd", "Pd", "Pd", "Pd", "Pd", "Pd", "Pd", "Pd", "Pd", "Pd", "Pd", "Pd", "Pd", "Pd", "Pd", "Pd", "Pd", "Pd", "Pd", "Pd", "Pd", "Pd", "Pd", "Pd", "Pd", "Pd", "Pd", "Pd", "Pd", "Pd", "Pd", "Pd", "Pd", "Pd", "Pd", "Pd", "Pd", "Pd", "Pd", "Pd", "Pd", "Pd", "Pd", "Pd", "Pd", "Pd", "Pd", "Pd", "Pd", "Pd", "Pd", "Pd", "Pd", "Pd", "Pd", "Pd", "Pd", "Pd", "Pd", "Pd", "Pd", "Pd", "Pd", "Pd", "Pd"], "cell": [[11.7243, 0.0, 0.0], [0.0, 11.7243, 0.0], [0.0, 0.0, 11.7243]], "positions": [[0.0, 0.0, 0.0], [0.0, 1.95405, 1.95405], [1.95405, 0.0, 1.95405], [1.95405, 1.95405, 0.0], [0.0, 0.0, 3.9081], [0.0, 1.95405, 5.86215], [1.95405, 0.0, 5.86215], [1.95405, 1.95405, 3.9081], [0.0, 0.0, 7.8162], [0.0, 1.95405, 9.77025], [1.95405, 0.0, 9.77025], [1.95405, 1.95405, 7.8162], [0.0, 3.9081, 0.0], [0.0, 5.86215, 1.95405], [1.95405, 3.9081, 1.95405], [1.95405, 5.86215, 0.0], [0.0, 3.9081, 3.9081], [0.0, 5.86215, 5.86215], [1.95405, 3.9081, 5.86215], [1.95405, 5.86215, 3.9081], [0.0, 3.9081, 7.8162], [0.0, 5.86215, 9.77025], [1.95405, 3.9081, 9.77025], [1.95405, 5.86215, 7.8162], [0.0, 7.8162, 0.0], [0.0, 9.77025, 1.95405], [1.95405, 7.8162, 1.95405], [1.95405, 9.77025, 0.0], [0.0, 7.8162, 3.9081], [0.0, 9.77025, 5.86215], [1.95405, 7.8162, 5.86215], [1.95405, 9.77025, 3.9081], [0.0, 7.8162, 7.8162], [0.0, 9.77025, 9.77025], [1.95405, 7.8162, 9.77025], [1.95405, 9.77025, 7.8162], [3.9081, 0.0, 0.0], [3.9081, 1.95405, 1.95405], [5.86215, 0.0, 1.95405], [5.86215, 1.95405, 0.0], [3.9081, 0.0, 3.9081], [3.9081, 1.95405, 5.86215], [5.86215, 0.0, 5.86215], [5.86215, 1.95405, 3.9081], [3.9081, 0.0, 7.8162], [3.9081, 1.95405, 9.77025], [5.86215, 0.0, 9.77025], [5.86215, 1.95405, 7.8162], [3.9081, 3.9081, 0.0], [3.9081, 5.86215, 1.95405], [5.86215, 3.9081, 1.95405], [5.86215, 5.86215, 0.0], [3.9081, 3.9081, 3.9081], [3.9081, 5.86215, 5.86215], [5.86215, 3.9081, 5.86215], [5.86215, 5.86215, 3.9081], [3.9081, 3.9081, 7.8162], [3.9081, 5.86215, 9.77025], [5.86215, 3.9081, 9.77025], [5.86215, 5.86215, 7.8162], [3.9081, 7.8162, 0.0], [3.9081, 9.77025, 1.95405], [5.86215, 7.8162, 1.95405], [5.86215, 9.77025, 0.0], [3.9081, 7.8162, 3.9081], [3.9081, 9.77025, 5.86215], [5.86215, 7.8162, 5.86215], [5.86215, 9.77025, 3.9081], [3.9081, 7.8162, 7.8162], [3.9081, 9.77025, 9.77025], [5.86215, 7.8162, 9.77025], [5.86215, 9.77025, 7.8162], [7.8162, 0.0, 0.0], [7.8162, 1.95405, 1.95405], [9.77025, 0.0, 1.95405], [9.77025, 1.95405, 0.0], [7.8162, 0.0, 3.9081], [7.8162, 1.95405, 5.86215], [9.77025, 0.0, 5.86215], [9.77025, 1.95405, 3.9081], [7.8162, 0.0, 7.8162], [7.8162, 1.95405, 9.77025], [9.77025, 0.0, 9.77025], [9.77025, 1.95405, 7.8162], [7.8162, 3.9081, 0.0], [7.8162, 5.86215, 1.95405], [9.77025, 3.9081, 1.95405], [9.77025, 5.86215, 0.0], [7.8162, 3.9081, 3.9081], [7.8162, 5.86215, 5.86215], [9.77025, 3.9081, 5.86215], [9.77025, 5.86215, 3.9081], [7.8162, 3.9081, 7.8162], [7.8162, 5.86215, 9.77025], [9.77025, 3.9081, 9.77025], [9.77025, 5.86215, 7.8162], [7.8162, 7.8162, 0.0], [7.8162, 9.77025, 1.95405], [9.77025, 7.8162, 1.95405], [9.77025, 9.77025, 0.0], [7.8162, 7.8162, 3.9081], [7.8162, 9.77025, 5.86215], [9.77025, 7.8162, 5.86215], [9.77025, 9.77025, 3.9081], [7.8162, 7.8162, 7.8162], [7.8162, 9.77025, 9.77025], [9.77025, 7.8162, 9.77025], [9.77025, 9.77025, 7.8162]]}}, {"cell": "grain with one Zn", "site": "in place of one Pd, 12 neighbours at 2.74 Å and the next at 3.91", "energy_from_the_grain_eV": 0.0, "k_mesh": [6, 6, 6], "energy_eV": -750800.304222802, "stress_GPa": [[0.0163, -0.0, -0.0], [-0.0, 0.0163, 0.0], [-0.0, 0.0, 0.0163]], "total_site_moment_bohr_magnetons": 0.0, "start_made_by": "relaxation in the learned potential PET-OMat", "start_angstrom": {"symbols": ["Zn", "Pd", "Pd", "Pd", "Pd", "Pd", "Pd", "Pd", "Pd", "Pd", "Pd", "Pd", "Pd", "Pd", "Pd", "Pd", "Pd", "Pd", "Pd", "Pd", "Pd", "Pd", "Pd", "Pd", "Pd", "Pd", "Pd", "Pd", "Pd", "Pd", "Pd", "Pd", "Pd", "Pd", "Pd", "Pd", "Pd", "Pd", "Pd", "Pd", "Pd", "Pd", "Pd", "Pd", "Pd", "Pd", "Pd", "Pd", "Pd", "Pd", "Pd", "Pd", "Pd", "Pd", "Pd", "Pd", "Pd", "Pd", "Pd", "Pd", "Pd", "Pd", "Pd", "Pd", "Pd", "Pd", "Pd", "Pd", "Pd", "Pd", "Pd", "Pd", "Pd", "Pd", "Pd", "Pd", "Pd", "Pd", "Pd", "Pd", "Pd", "Pd", "Pd", "Pd", "Pd", "Pd", "Pd", "Pd", "Pd", "Pd", "Pd", "Pd", "Pd", "Pd", "Pd", "Pd", "Pd", "Pd", "Pd", "Pd", "Pd", "Pd", "Pd", "Pd", "Pd", "Pd", "Pd", "Pd"], "cell": [[11.7243, 0.0, 0.0], [0.0, 11.7243, 0.0], [0.0, 0.0, 11.7243]], "positions": [[0.001141, 0.002503, 0.005775], [0.001141, 1.938197, 1.941469], [1.936836, 0.002503, 1.941469], [1.936836, 1.938197, 0.005775], [0.001141, 0.002503, 3.9194], [0.001141, 1.958465, 5.867925], [1.957104, 0.002503, 5.867925], [1.950667, 1.952029, 3.908296], [0.001141, 0.002503, 7.81645], [0.001141, 1.938197, 9.794381], [1.936836, 0.002503, 9.794381], [1.950667, 1.952029, 7.827554], [0.001141, 3.916128, 0.005775], [0.001141, 5.864653, 1.961737], [1.950667, 3.905024, 1.955301], [1.957104, 5.864653, 0.005775], [0.001141, 3.910398, 3.91367], [0.001141, 5.864653, 5.867925], [1.954969, 3.909084, 5.867925], [1.954969, 5.864653, 3.912355], [0.001141, 3.910398, 7.82218], [0.001141, 5.864653, 9.774113], [1.950667, 3.905024, 9.780549], [1.954969, 5.864653, 7.823495], [0.001141, 7.813178, 0.005775], [0.001141, 9.791109, 1.941469], [1.950667, 7.824282, 1.955301], [1.936836, 9.791109, 0.005775], [0.001141, 7.818908, 3.91367], [0.001141, 9.770841, 5.867925], [1.954969, 7.820223, 5.867925], [1.950667, 9.777277, 3.908296], [0.001141, 7.818908, 7.82218], [0.001141, 9.791109, 9.794381], [1.950667, 7.824282, 9.780549], [1.950667, 9.777277, 7.827554], [3.914766, 0.002503, 0.005775], [3.903663, 1.952029, 1.955301], [5.863291, 0.002503, 1.961737], [5.863291, 1.958465, 0.005775], [3.909037, 0.002503, 3.91367], [3.907722, 1.956331, 5.867925], [5.863291, 0.002503, 5.867925], [5.863291, 1.956331, 3.912355], [3.909037, 0.002503, 7.82218], [3.903663, 1.952029, 9.780549], [5.863291, 0.002503, 9.774113], [5.863291, 1.956331, 7.823495], [3.909037, 3.910398, 0.005775], [3.907722, 5.864653, 1.959603], [5.863291, 3.909084, 1.959603], [5.863291, 5.864653, 0.005775], [3.906112, 3.907474, 3.910746], [3.908561, 5.864653, 5.867925], [5.863291, 3.909922, 5.867925], [5.863291, 5.864653, 3.913194], [3.906112, 3.907474, 7.825104], [3.907722, 5.864653, 9.776247], [5.863291, 3.909084, 9.776247], [5.863291, 5.864653, 7.822656], [3.909037, 7.818908, 0.005775], [3.903663, 9.777277, 1.955301], [5.863291, 7.820223, 1.959603], [5.863291, 9.770841, 0.005775], [3.906112, 7.821832, 3.910746], [3.907722, 9.772975, 5.867925], [5.863291, 7.819384, 5.867925], [5.863291, 9.772975, 3.912355], [3.906112, 7.821832, 7.825104], [3.903663, 9.777277, 9.780549], [5.863291, 7.820223, 9.776247], [5.863291, 9.772975, 7.823495], [7.811817, 0.002503, 0.005775], [7.82292, 1.952029, 1.955301], [9.789747, 0.002503, 1.941469], [9.789747, 1.938197, 0.005775], [7.817546, 0.002503, 3.91367], [7.818861, 1.956331, 5.867925], [9.769479, 0.002503, 5.867925], [9.775916, 1.952029, 3.908296], [7.817546, 0.002503, 7.82218], [7.82292, 1.952029, 9.780549], [9.789747, 0.002503, 9.794381], [9.775916, 1.952029, 7.827554], [7.817546, 3.910398, 0.005775], [7.818861, 5.864653, 1.959603], [9.775916, 3.905024, 1.955301], [9.769479, 5.864653, 0.005775], [7.820471, 3.907474, 3.910746], [7.818022, 5.864653, 5.867925], [9.771614, 3.909084, 5.867925], [9.771614, 5.864653, 3.912355], [7.820471, 3.907474, 7.825104], [7.818861, 5.864653, 9.776247], [9.775916, 3.905024, 9.780549], [9.771614, 5.864653, 7.823495], [7.817546, 7.818908, 0.005775], [7.82292, 9.777277, 1.955301], [9.775916, 7.824282, 1.955301], [9.789747, 9.791109, 0.005775], [7.820471, 7.821832, 3.910746], [7.818861, 9.772975, 5.867925], [9.771614, 7.820223, 5.867925], [9.775916, 9.777277, 3.908296], [7.820471, 7.821832, 7.825104], [7.82292, 9.777277, 9.780549], [9.775916, 7.824282, 9.780549], [9.775916, 9.777277, 7.827554]]}, "relaxed_by_dft_angstrom": {"symbols": ["Zn", "Pd", "Pd", "Pd", "Pd", "Pd", "Pd", "Pd", "Pd", "Pd", "Pd", "Pd", "Pd", "Pd", "Pd", "Pd", "Pd", "Pd", "Pd", "Pd", "Pd", "Pd", "Pd", "Pd", "Pd", "Pd", "Pd", "Pd", "Pd", "Pd", "Pd", "Pd", "Pd", "Pd", "Pd", "Pd", "Pd", "Pd", "Pd", "Pd", "Pd", "Pd", "Pd", "Pd", "Pd", "Pd", "Pd", "Pd", "Pd", "Pd", "Pd", "Pd", "Pd", "Pd", "Pd", "Pd", "Pd", "Pd", "Pd", "Pd", "Pd", "Pd", "Pd", "Pd", "Pd", "Pd", "Pd", "Pd", "Pd", "Pd", "Pd", "Pd", "Pd", "Pd", "Pd", "Pd", "Pd", "Pd", "Pd", "Pd", "Pd", "Pd", "Pd", "Pd", "Pd", "Pd", "Pd", "Pd", "Pd", "Pd", "Pd", "Pd", "Pd", "Pd", "Pd", "Pd", "Pd", "Pd", "Pd", "Pd", "Pd", "Pd", "Pd", "Pd", "Pd", "Pd", "Pd", "Pd"], "cell": [[11.7243, 0.0, 0.0], [0.0, 11.7243, 0.0], [0.0, 0.0, 11.7243]], "positions": [[0.001141, 0.002503, 0.005775], [0.001141, 1.938197, 1.941469], [1.936836, 0.002503, 1.941469], [1.936836, 1.938197, 0.005775], [0.001141, 0.002503, 3.9194], [0.001141, 1.958465, 5.867925], [1.957103, 0.002503, 5.867925], [1.950667, 1.952029, 3.908296], [0.001141, 0.002503, 7.81645], [0.001141, 1.938197, 9.794381], [1.936836, 0.002503, 9.794381], [1.950667, 1.952029, 7.827554], [0.001141, 3.916128, 0.005775], [0.001141, 5.864653, 1.961737], [1.950667, 3.905024, 1.955301], [1.957103, 5.864653, 0.005775], [0.001141, 3.910398, 3.91367], [0.001141, 5.864653, 5.867925], [1.954969, 3.909083, 5.867925], [1.954969, 5.864653, 3.912355], [0.001141, 3.910398, 7.82218], [0.001141, 5.864653, 9.774113], [1.950667, 3.905024, 9.780549], [1.954969, 5.864653, 7.823495], [0.001141, 7.813178, 0.005775], [0.001141, 9.791109, 1.941469], [1.950667, 7.824282, 1.955301], [1.936836, 9.791109, 0.005775], [0.001141, 7.818908, 3.91367], [0.001141, 9.770841, 5.867925], [1.954969, 7.820223, 5.867925], [1.950667, 9.777277, 3.908296], [0.001141, 7.818908, 7.82218], [0.001141, 9.791109, 9.794381], [1.950667, 7.824282, 9.780549], [1.950667, 9.777277, 7.827554], [3.914766, 0.002503, 0.005775], [3.903662, 1.952029, 1.955301], [5.863291, 0.002503, 1.961737], [5.863291, 1.958465, 0.005775], [3.909036, 0.002503, 3.91367], [3.907722, 1.956331, 5.867925], [5.863291, 0.002503, 5.867925], [5.863291, 1.956331, 3.912355], [3.909036, 0.002503, 7.82218], [3.903662, 1.952029, 9.780549], [5.863291, 0.002503, 9.774113], [5.863291, 1.956331, 7.823495], [3.909036, 3.910398, 0.005775], [3.907722, 5.864653, 1.959603], [5.863291, 3.909083, 1.959603], [5.863291, 5.864653, 0.005775], [3.906112, 3.907474, 3.910746], [3.90856, 5.864653, 5.867925], [5.863291, 3.909922, 5.867925], [5.863291, 5.864653, 3.913194], [3.906112, 3.907474, 7.825104], [3.907722, 5.864653, 9.776247], [5.863291, 3.909083, 9.776247], [5.863291, 5.864653, 7.822656], [3.909036, 7.818908, 0.005775], [3.903662, 9.777277, 1.955301], [5.863291, 7.820223, 1.959603], [5.863291, 9.770841, 0.005775], [3.906112, 7.821832, 3.910746], [3.907722, 9.772975, 5.867925], [5.863291, 7.819384, 5.867925], [5.863291, 9.772975, 3.912355], [3.906112, 7.821832, 7.825104], [3.903662, 9.777277, 9.780549], [5.863291, 7.820223, 9.776247], [5.863291, 9.772975, 7.823495], [7.811816, 0.002503, 0.005775], [7.82292, 1.952029, 1.955301], [9.789747, 0.002503, 1.941469], [9.789747, 1.938197, 0.005775], [7.817546, 0.002503, 3.91367], [7.818861, 1.956331, 5.867925], [9.769479, 0.002503, 5.867925], [9.775916, 1.952029, 3.908296], [7.817546, 0.002503, 7.82218], [7.82292, 1.952029, 9.780549], [9.789747, 0.002503, 9.794381], [9.775916, 1.952029, 7.827554], [7.817546, 3.910398, 0.005775], [7.818861, 5.864653, 1.959603], [9.775916, 3.905024, 1.955301], [9.769479, 5.864653, 0.005775], [7.82047, 3.907474, 3.910746], [7.818022, 5.864653, 5.867925], [9.771614, 3.909083, 5.867925], [9.771614, 5.864653, 3.912355], [7.82047, 3.907474, 7.825104], [7.818861, 5.864653, 9.776247], [9.775916, 3.905024, 9.780549], [9.771614, 5.864653, 7.823495], [7.817546, 7.818908, 0.005775], [7.82292, 9.777277, 1.955301], [9.775916, 7.824282, 1.955301], [9.789747, 9.791109, 0.005775], [7.82047, 7.821832, 3.910746], [7.818861, 9.772975, 5.867925], [9.771614, 7.820223, 5.867925], [9.775916, 9.777277, 3.908296], [7.82047, 7.821832, 7.825104], [7.82292, 9.777277, 9.780549], [9.775916, 7.824282, 9.780549], [9.775916, 9.777277, 7.827554]]}}, {"cell": "clean Σ5(210) tilt boundary", "k_mesh": [4, 4, 2], "energy_eV": -614736.0621304845, "stress_GPa": [[2.4553, -0.009, 0.0613], [-0.009, 2.2455, 0.0176], [0.0613, 0.0176, -0.5007]], "total_site_moment_bohr_magnetons": 0.0, "start_made_by": "relaxation in the learned potential PET-OMat", "start_angstrom": {"symbols": ["Pd", "Pd", "Pd", "Pd", "Pd", "Pd", "Pd", "Pd", "Pd", "Pd", "Pd", "Pd", "Pd", "Pd", "Pd", "Pd", "Pd", "Pd", "Pd", "Pd", "Pd", "Pd", "Pd", "Pd", "Pd", "Pd", "Pd", "Pd", "Pd", "Pd", "Pd", "Pd", "Pd", "Pd", "Pd", "Pd", "Pd", "Pd", "Pd", "Pd", "Pd", "Pd", "Pd", "Pd", "Pd", "Pd", "Pd", "Pd", "Pd", "Pd", "Pd", "Pd", "Pd", "Pd", "Pd", "Pd", "Pd", "Pd", "Pd", "Pd", "Pd", "Pd", "Pd", "Pd", "Pd", "Pd", "Pd", "Pd", "Pd", "Pd", "Pd", "Pd", "Pd", "Pd", "Pd", "Pd", "Pd", "Pd", "Pd", "Pd", "Pd", "Pd", "Pd", "Pd", "Pd", "Pd", "Pd", "Pd"], "cell": [[7.8162, 0.0, 0.0], [0.0, 8.738777, 0.0], [-1.921483, 1.092347, 19.982565]], "positions": [[0.003328, 1.117722, 15.437052], [1.962753, 2.862383, 16.657819], [0.008077, 4.580934, 17.268816], [0.009167, 1.916829, 18.228467], [1.964155, 3.718393, 19.146506], [5.872721, 1.090583, 19.993841], [1.932519, 1.739813, 0.858611], [3.887507, 3.541377, 1.77665], [3.888597, 0.877273, 2.736301], [1.933921, 2.595823, 3.347298], [1.939297, 8.709873, 4.568064], [1.952086, 2.765202, 14.203869], [3.906492, 4.481781, 13.620165], [-0.002989, 1.815455, 12.638717], [1.949822, 3.610019, 11.7161], [1.949211, 0.979267, 10.899016], [-0.005713, 2.729103, 10.002558], [1.947464, 4.47894, 9.1061], [1.946852, 1.848188, 8.289016], [3.899663, 3.642751, 7.3664], [-0.009818, 0.976425, 6.384951], [1.944588, 2.693004, 5.801248], [1.957378, 5.48711, 15.437052], [3.916803, 7.231772, 16.657819], [1.962127, 8.950322, 17.268816], [1.963217, 6.286218, 18.228467], [3.918205, 8.087782, 19.146506], [0.010571, 5.459971, 19.993841], [3.886569, 6.109202, 0.858611], [5.841557, 7.910766, 1.77665], [5.842647, 5.246661, 2.736301], [3.887971, 6.965212, 3.347298], [3.893347, 4.340485, 4.568064], [3.906136, 7.134591, 14.203869], [5.860542, 8.85117, 13.620165], [1.951061, 6.184844, 12.638717], [3.903872, 7.979407, 11.7161], [3.903261, 5.348656, 10.899016], [1.948337, 7.098492, 10.002558], [3.901514, 8.848328, 9.1061], [3.900902, 6.217576, 8.289016], [5.853713, 8.01214, 7.3664], [1.944232, 5.345814, 6.384951], [3.898638, 7.062393, 5.801248], [3.911428, 1.117722, 15.437052], [5.870853, 2.862383, 16.657819], [3.916177, 4.580934, 17.268816], [3.917267, 1.916829, 18.228467], [5.872255, 3.718393, 19.146506], [1.964621, 1.090583, 19.993841], [5.840619, 1.739813, 0.858611], [-0.020593, 3.541377, 1.77665], [-0.019503, 0.877273, 2.736301], [5.842021, 2.595823, 3.347298], [5.847397, 8.709873, 4.568064], [5.860186, 2.765202, 14.203869], [-0.001608, 4.481781, 13.620165], [3.905111, 1.815455, 12.638717], [5.857922, 3.610019, 11.7161], [5.857311, 0.979267, 10.899016], [3.902387, 2.729103, 10.002558], [5.855564, 4.47894, 9.1061], [5.854952, 1.848188, 8.289016], [-0.008437, 3.642751, 7.3664], [3.898282, 0.976425, 6.384951], [5.852688, 2.693004, 5.801248], [5.865478, 5.48711, 15.437052], [0.008703, 7.231772, 16.657819], [5.870227, 8.950322, 17.268816], [5.871317, 6.286218, 18.228467], [0.010105, 8.087782, 19.146506], [3.918671, 5.459971, 19.993841], [-0.021531, 6.109202, 0.858611], [1.933457, 7.910766, 1.77665], [1.934547, 5.246661, 2.736301], [-0.020129, 6.965212, 3.347298], [-0.014753, 4.340485, 4.568064], [-0.001964, 7.134591, 14.203869], [1.952442, 8.85117, 13.620165], [5.859161, 6.184844, 12.638717], [-0.004228, 7.979407, 11.7161], [-0.004839, 5.348656, 10.899016], [5.856437, 7.098492, 10.002558], [-0.006586, 8.848328, 9.1061], [-0.007198, 6.217576, 8.289016], [1.945613, 8.01214, 7.3664], [5.852332, 5.345814, 6.384951], [-0.009462, 7.062393, 5.801248]]}, "relaxed_by_dft_angstrom": {"symbols": ["Pd", "Pd", "Pd", "Pd", "Pd", "Pd", "Pd", "Pd", "Pd", "Pd", "Pd", "Pd", "Pd", "Pd", "Pd", "Pd", "Pd", "Pd", "Pd", "Pd", "Pd", "Pd", "Pd", "Pd", "Pd", "Pd", "Pd", "Pd", "Pd", "Pd", "Pd", "Pd", "Pd", "Pd", "Pd", "Pd", "Pd", "Pd", "Pd", "Pd", "Pd", "Pd", "Pd", "Pd", "Pd", "Pd", "Pd", "Pd", "Pd", "Pd", "Pd", "Pd", "Pd", "Pd", "Pd", "Pd", "Pd", "Pd", "Pd", "Pd", "Pd", "Pd", "Pd", "Pd", "Pd", "Pd", "Pd", "Pd", "Pd", "Pd", "Pd", "Pd", "Pd", "Pd", "Pd", "Pd", "Pd", "Pd", "Pd", "Pd", "Pd", "Pd", "Pd", "Pd", "Pd", "Pd", "Pd", "Pd"], "cell": [[7.8162, 0.0, 0.0], [0.0, 8.738777, 0.0], [-1.921483, 1.092347, 19.982565]], "positions": [[0.003328, 1.117722, 15.437052], [1.962753, 2.862383, 16.657819], [0.008077, 4.580934, 17.268816], [0.009167, 1.916829, 18.228467], [1.964155, 3.718393, 19.146506], [5.872721, 1.090583, 19.993841], [1.932519, 1.739813, 0.858611], [3.887507, 3.541377, 1.77665], [3.888597, 0.877273, 2.736301], [1.933921, 2.595823, 3.347298], [1.939297, 8.709873, 4.568064], [1.952086, 2.765202, 14.203869], [3.906492, 4.481781, 13.620165], [-0.002989, 1.815455, 12.638717], [1.949822, 3.610019, 11.7161], [1.949211, 0.979267, 10.899016], [-0.005713, 2.729103, 10.002558], [1.947464, 4.47894, 9.1061], [1.946852, 1.848188, 8.289016], [3.899663, 3.642751, 7.3664], [-0.009818, 0.976425, 6.384951], [1.944588, 2.693004, 5.801248], [1.957378, 5.48711, 15.437052], [3.916803, 7.231772, 16.657819], [1.962127, 8.950322, 17.268816], [1.963217, 6.286218, 18.228467], [3.918205, 8.087782, 19.146506], [0.010571, 5.459971, 19.993841], [3.886569, 6.109202, 0.858611], [5.841557, 7.910766, 1.77665], [5.842647, 5.246661, 2.736301], [3.887971, 6.965212, 3.347298], [3.893347, 4.340485, 4.568064], [3.906136, 7.134591, 14.203869], [5.860542, 8.85117, 13.620165], [1.951061, 6.184844, 12.638717], [3.903872, 7.979407, 11.7161], [3.903261, 5.348656, 10.899016], [1.948337, 7.098492, 10.002558], [3.901514, 8.848328, 9.1061], [3.900902, 6.217576, 8.289016], [5.853713, 8.01214, 7.3664], [1.944232, 5.345814, 6.384951], [3.898638, 7.062393, 5.801248], [3.911428, 1.117722, 15.437052], [5.870853, 2.862383, 16.657819], [3.916177, 4.580934, 17.268816], [3.917267, 1.916829, 18.228467], [5.872255, 3.718393, 19.146506], [1.964621, 1.090583, 19.993841], [5.840619, 1.739813, 0.858611], [-0.020593, 3.541377, 1.77665], [-0.019503, 0.877273, 2.736301], [5.842021, 2.595823, 3.347298], [5.847397, 8.709873, 4.568064], [5.860186, 2.765202, 14.203869], [-0.001608, 4.481781, 13.620165], [3.905111, 1.815455, 12.638717], [5.857922, 3.610019, 11.7161], [5.857311, 0.979267, 10.899016], [3.902387, 2.729103, 10.002558], [5.855564, 4.47894, 9.1061], [5.854952, 1.848188, 8.289016], [-0.008437, 3.642751, 7.3664], [3.898282, 0.976425, 6.384951], [5.852688, 2.693004, 5.801248], [5.865478, 5.48711, 15.437052], [0.008703, 7.231772, 16.657819], [5.870227, 8.950322, 17.268816], [5.871317, 6.286218, 18.228467], [0.010105, 8.087782, 19.146506], [3.918671, 5.459971, 19.993841], [-0.021531, 6.109202, 0.858611], [1.933457, 7.910766, 1.77665], [1.934547, 5.246661, 2.736301], [-0.020129, 6.965212, 3.347298], [-0.014753, 4.340485, 4.568064], [-0.001964, 7.134591, 14.203869], [1.952442, 8.85117, 13.620165], [5.859161, 6.184844, 12.638717], [-0.004228, 7.979407, 11.7161], [-0.004839, 5.348656, 10.899016], [5.856437, 7.098492, 10.002558], [-0.006586, 8.848328, 9.1061], [-0.007198, 6.217576, 8.289016], [1.945613, 8.01214, 7.3664], [5.852332, 5.345814, 6.384951], [-0.009462, 7.062393, 5.801248]]}}, {"cell": "Σ5(210) tilt boundary with one Zn", "site": "in place of one Pd, 0.1 Å from site 2, 10 neighbours at 2.40–2.92 Å and the next at 3.71", "energy_from_the_grain_eV": -0.234, "k_mesh": [4, 4, 2], "energy_eV": -611077.7844235845, "stress_GPa": [[2.6455, -0.008, 0.0568], [-0.008, 2.5386, -0.0149], [0.0568, -0.0149, 0.0527]], "total_site_moment_bohr_magnetons": 0.0, "start_made_by": "relaxation in the learned potential PET-OMat", "start_angstrom": {"symbols": ["Pd", "Pd", "Pd", "Pd", "Pd", "Pd", "Pd", "Pd", "Pd", "Pd", "Pd", "Pd", "Pd", "Pd", "Pd", "Pd", "Pd", "Pd", "Pd", "Pd", "Pd", "Pd", "Pd", "Pd", "Pd", "Pd", "Pd", "Pd", "Pd", "Pd", "Pd", "Pd", "Pd", "Pd", "Pd", "Pd", "Pd", "Pd", "Pd", "Pd", "Pd", "Pd", "Pd", "Pd", "Pd", "Pd", "Pd", "Pd", "Pd", "Pd", "Pd", "Pd", "Pd", "Pd", "Pd", "Pd", "Pd", "Pd", "Pd", "Pd", "Pd", "Pd", "Pd", "Pd", "Pd", "Pd", "Pd", "Zn", "Pd", "Pd", "Pd", "Pd", "Pd", "Pd", "Pd", "Pd", "Pd", "Pd", "Pd", "Pd", "Pd", "Pd", "Pd", "Pd", "Pd", "Pd", "Pd", "Pd"], "cell": [[7.8162, 0.0, 0.0], [0.0, 8.738777, 0.0], [-1.921483, 1.092347, 19.982565]], "positions": [[0.003322, 1.045455, 15.44976], [1.959555, 2.911623, 16.664833], [0.005961, 4.657034, 17.248716], [0.008086, 1.984838, 18.229557], [1.957964, 3.793254, 19.148607], [5.876546, 1.148841, 19.982062], [1.931911, 1.797906, 0.862376], [3.883558, 3.598347, 1.784005], [3.888533, 0.926794, 2.736165], [1.933674, 2.643593, 3.353625], [1.939397, 8.715507, 4.570778], [1.944012, 2.713764, 14.215975], [3.906018, 4.434497, 13.636754], [-0.002772, 1.776683, 12.650694], [1.948408, 3.573464, 11.731242], [1.946312, 0.937754, 10.913692], [-0.004592, 2.688479, 10.012778], [1.949138, 4.438782, 9.11689], [1.947928, 1.807312, 8.299945], [3.900786, 3.602047, 7.374645], [-0.00906, 0.93452, 6.400852], [1.944509, 2.652449, 5.809214], [1.947949, 5.509549, 15.451912], [3.915177, 7.286195, 16.639566], [1.938659, 8.990506, 17.257965], [1.941048, 6.357529, 18.194738], [3.917574, 8.145098, 19.124466], [0.010055, 5.519962, 19.99216], [3.881936, 6.164034, 0.842477], [5.840862, 7.962935, 1.760312], [5.842102, 5.297358, 2.735361], [3.89064, 7.014123, 3.340464], [3.894262, 4.348141, 4.575933], [3.905991, 7.081328, 14.196365], [5.855771, 8.802709, 13.632668], [1.935294, 6.147055, 12.65596], [3.904874, 7.938202, 11.721441], [3.904109, 5.309531, 10.913292], [1.944781, 7.057628, 10.015269], [3.90259, 8.807414, 9.117429], [3.901679, 6.180098, 8.297534], [5.854587, 7.971054, 7.371298], [1.945053, 5.306074, 6.398359], [3.899227, 7.021929, 5.800438], [3.91062, 1.123407, 15.453221], [5.871907, 2.909182, 16.664167], [3.915346, 4.643847, 17.280662], [3.916367, 1.988269, 18.2357], [5.877438, 3.793418, 19.147806], [1.960433, 1.149134, 19.982142], [5.840839, 1.801223, 0.857617], [-0.017715, 3.598138, 1.784129], [-0.020531, 0.926999, 2.736313], [5.841271, 2.644607, 3.350026], [5.847179, 8.716851, 4.569122], [5.867732, 2.71483, 14.215216], [-0.001305, 4.452497, 13.65554], [3.905527, 1.777946, 12.648555], [5.860828, 3.573473, 11.730885], [5.861843, 0.938092, 10.913604], [3.903202, 2.688493, 10.015426], [5.855696, 4.438881, 9.117242], [5.855451, 1.807562, 8.299649], [-0.008228, 3.601954, 7.37453], [3.898548, 0.934957, 6.399109], [5.853686, 2.651034, 5.8073], [5.87192, 5.507846, 15.451363], [0.008615, 7.269878, 16.71078], [5.891643, 8.989091, 17.258184], [5.89095, 6.358068, 18.194939], [0.009355, 8.143576, 19.112854], [3.918218, 5.521175, 19.996866], [-0.017682, 6.163766, 0.842275], [1.933131, 7.964122, 1.771489], [1.933981, 5.300134, 2.743747], [-0.023941, 7.014226, 3.33924], [-0.016031, 4.348293, 4.575993], [-0.00169, 7.102671, 14.299646], [1.957419, 8.802327, 13.631243], [5.875433, 6.146708, 12.656402], [-0.003729, 7.93713, 11.743793], [-0.004131, 5.305726, 10.908659], [5.861779, 7.057718, 10.015373], [-0.005784, 8.806714, 9.117807], [-0.006433, 6.178681, 8.293438], [1.946098, 7.970914, 7.371482], [5.85267, 5.305732, 6.398883], [-0.00898, 7.022206, 5.798481]]}, "relaxed_by_dft_angstrom": {"symbols": ["Pd", "Pd", "Pd", "Pd", "Pd", "Pd", "Pd", "Pd", "Pd", "Pd", "Pd", "Pd", "Pd", "Pd", "Pd", "Pd", "Pd", "Pd", "Pd", "Pd", "Pd", "Pd", "Pd", "Pd", "Pd", "Pd", "Pd", "Pd", "Pd", "Pd", "Pd", "Pd", "Pd", "Pd", "Pd", "Pd", "Pd", "Pd", "Pd", "Pd", "Pd", "Pd", "Pd", "Pd", "Pd", "Pd", "Pd", "Pd", "Pd", "Pd", "Pd", "Pd", "Pd", "Pd", "Pd", "Pd", "Pd", "Pd", "Pd", "Pd", "Pd", "Pd", "Pd", "Pd", "Pd", "Pd", "Pd", "Zn", "Pd", "Pd", "Pd", "Pd", "Pd", "Pd", "Pd", "Pd", "Pd", "Pd", "Pd", "Pd", "Pd", "Pd", "Pd", "Pd", "Pd", "Pd", "Pd", "Pd"], "cell": [[7.8162, 0.0, 0.0], [0.0, 8.738777, 0.0], [-1.921483, 1.092347, 19.982565]], "positions": [[0.002392, 1.055747, 15.451272], [1.962662, 2.907534, 16.667852], [0.006771, 4.660398, 17.235959], [0.008409, 1.990429, 18.228582], [1.955184, 3.799523, 19.146646], [5.876415, 1.149825, 19.975899], [1.931974, 1.798689, 0.861823], [3.881249, 3.598669, 1.785567], [3.888471, 0.923657, 2.740103], [1.933333, 2.638562, 3.353923], [1.940187, 8.712017, 4.569309], [1.951287, 2.714667, 14.212275], [3.905722, 4.436904, 13.628352], [-0.003046, 1.768211, 12.656955], [1.943848, 3.5662, 11.725522], [1.943849, 0.929231, 10.917202], [-0.005354, 2.688811, 10.013822], [1.946822, 4.448193, 9.113541], [1.946977, 1.81441, 8.302797], [3.901339, 3.609303, 7.377655], [-0.009131, 0.938585, 6.387026], [1.947109, 2.655416, 5.814419], [1.952723, 5.505607, 15.456235], [3.915751, 7.279863, 16.639457], [1.93075, 8.982973, 17.246581], [1.938465, 6.361066, 18.194455], [3.917077, 8.142883, 19.118589], [0.0098, 5.520139, 19.989758], [3.877401, 6.165367, 0.839495], [5.840697, 7.962654, 1.752325], [5.842489, 5.295845, 2.741645], [3.891131, 7.012001, 3.33759], [3.895247, 4.347307, 4.576657], [3.905971, 7.078978, 14.192353], [5.856318, 8.801745, 13.644717], [1.929356, 6.14297, 12.660271], [3.904035, 7.929229, 11.718422], [3.903098, 5.301405, 10.913762], [1.942377, 7.058553, 10.016363], [3.902485, 8.816137, 9.115342], [3.901412, 6.18903, 8.301635], [5.85566, 7.977698, 7.371999], [1.945546, 5.30999, 6.388752], [3.900631, 7.025322, 5.804116], [3.910473, 1.107488, 15.452225], [5.869861, 2.906766, 16.66773], [3.915155, 4.644183, 17.291032], [3.916554, 1.986577, 18.235227], [5.879769, 3.799616, 19.146387], [1.959354, 1.149847, 19.975614], [5.839955, 1.802525, 0.856441], [-0.015016, 3.598647, 1.785071], [-0.019843, 0.923677, 2.739857], [5.841824, 2.638922, 3.347108], [5.847808, 8.716704, 4.565355], [5.859688, 2.714796, 14.211939], [-0.002113, 4.44744, 13.66875], [3.90479, 1.772084, 12.642812], [5.863828, 3.566541, 11.725495], [5.86322, 0.92932, 10.917326], [3.902863, 2.689228, 10.014034], [5.857499, 4.448413, 9.114347], [5.856695, 1.814889, 8.30183], [-0.007792, 3.608213, 7.375555], [3.900077, 0.938103, 6.388334], [5.853574, 2.656599, 5.810581], [5.867025, 5.503341, 15.455765], [0.00852, 7.267645, 16.719938], [5.899047, 8.982637, 17.247681], [5.894183, 6.361153, 18.193665], [0.009191, 8.144877, 19.103245], [3.917972, 5.521362, 20.004714], [-0.01384, 6.16518, 0.838683], [1.93336, 7.964162, 1.767265], [1.934291, 5.298057, 2.753715], [-0.024057, 7.012506, 3.335693], [-0.015058, 4.346265, 4.575872], [-0.001955, 7.104391, 14.324529], [1.956195, 8.801412, 13.644412], [5.880724, 6.143023, 12.659977], [-0.00422, 7.929942, 11.751657], [-0.004327, 5.301259, 10.912986], [5.863356, 7.058425, 10.01641], [-0.006043, 8.814493, 9.115676], [-0.00603, 6.187249, 8.29458], [1.945842, 7.977975, 7.371971], [5.85338, 5.310224, 6.39035], [-0.008315, 7.02499, 5.800622]]}}, {"cell": "Σ5(210) tilt boundary with one Zn", "site": "interstitial, 11 neighbours at 2.39–3.25 Å and the next at 3.84", "energy_from_the_grain_eV": -0.112, "k_mesh": [4, 4, 2], "energy_eV": -618063.3434037426, "stress_GPa": [[0.9879, -0.0071, 0.0653], [-0.0071, 0.8834, 0.0057], [0.0653, 0.0057, -2.0818]], "total_site_moment_bohr_magnetons": 0.0, "start_made_by": "relaxation in the learned potential PET-OMat", "start_angstrom": {"symbols": ["Pd", "Pd", "Pd", "Pd", "Pd", "Pd", "Pd", "Pd", "Pd", "Pd", "Pd", "Pd", "Pd", "Pd", "Pd", "Pd", "Pd", "Pd", "Pd", "Pd", "Pd", "Pd", "Pd", "Pd", "Pd", "Pd", "Pd", "Pd", "Pd", "Pd", "Pd", "Pd", "Pd", "Pd", "Pd", "Pd", "Pd", "Pd", "Pd", "Pd", "Pd", "Pd", "Pd", "Pd", "Pd", "Pd", "Pd", "Pd", "Pd", "Pd", "Pd", "Pd", "Pd", "Pd", "Pd", "Pd", "Pd", "Pd", "Pd", "Pd", "Pd", "Pd", "Pd", "Pd", "Pd", "Pd", "Pd", "Pd", "Pd", "Pd", "Pd", "Pd", "Pd", "Pd", "Pd", "Pd", "Pd", "Pd", "Pd", "Pd", "Pd", "Pd", "Pd", "Pd", "Pd", "Pd", "Pd", "Pd", "Zn"], "cell": [[7.8162, 0.0, 0.0], [0.0, 8.738777, 0.0], [-1.921483, 1.092347, 19.982565]], "positions": [[0.009997, 1.055406, 15.437322], [1.837431, 2.815978, 16.713493], [0.014185, 4.608101, 17.343212], [0.013754, 1.853765, 18.327017], [1.943594, 3.701361, 19.218138], [5.86217, 1.065434, 20.022317], [1.939785, 1.720072, 0.910789], [3.88835, 3.540845, 1.833903], [3.898071, 0.873534, 2.749738], [1.940728, 2.585969, 3.380791], [1.94499, 8.737456, 4.57136], [1.865011, 2.757129, 14.174002], [3.913063, 4.544479, 13.322103], [0.006268, 1.80225, 12.57069], [1.934099, 3.628115, 11.664159], [1.972795, 0.99448, 10.881217], [0.002282, 2.753656, 9.969767], [1.952244, 4.519182, 9.067469], [1.960796, 1.886713, 8.29072], [3.910044, 3.691602, 7.365281], [-0.002519, 1.035263, 6.376775], [1.95256, 2.747723, 5.822616], [1.980703, 5.424451, 15.442455], [3.923032, 7.153802, 16.675624], [1.969939, 8.913073, 17.295437], [1.947182, 6.293037, 18.289926], [3.925147, 8.066473, 19.162268], [0.017258, 5.452266, 20.068259], [3.891568, 6.104071, 0.901481], [5.848338, 7.899242, 1.797912], [5.84991, 5.251715, 2.813501], [3.890842, 6.971219, 3.361644], [3.895792, 4.355474, 4.590305], [3.914627, 7.099482, 14.199225], [5.872726, 8.848592, 13.590178], [1.937587, 6.229228, 12.590001], [3.912928, 7.995667, 11.709726], [3.91162, 5.399089, 10.790295], [1.955062, 7.139008, 9.968046], [3.911061, 8.883449, 9.093275], [3.909834, 6.268385, 8.245675], [5.862319, 8.069077, 7.353438], [1.953068, 5.407476, 6.360931], [3.90592, 7.132619, 5.796464], [3.91987, 0.914581, 15.427735], [6.003307, 2.819029, 16.713081], [3.923299, 4.611674, 17.575773], [3.923092, 1.902196, 18.214827], [5.906079, 3.701595, 19.21859], [1.988383, 1.065458, 20.022017], [5.847194, 1.7294, 0.876074], [-0.007933, 3.540516, 1.834295], [-0.015533, 0.874293, 2.748812], [5.848336, 2.586024, 3.364146], [5.85633, 8.736344, 4.5711], [5.965544, 2.755376, 14.173659], [0.006888, 4.530404, 13.558064], [3.914123, 1.834349, 12.654125], [5.891259, 3.628667, 11.665204], [5.852156, 0.995276, 10.880253], [3.912355, 2.760957, 9.997683], [5.868223, 4.520333, 9.067141], [5.85862, 1.8879, 8.285323], [-0.002437, 3.693069, 7.358177], [3.906855, 1.03589, 6.375631], [5.859518, 2.746774, 5.809611], [5.856914, 5.422702, 15.442213], [0.015221, 7.209241, 16.664971], [5.874994, 8.913753, 17.294741], [5.900318, 6.293932, 18.29033], [0.016497, 8.055476, 19.17899], [3.926393, 5.471842, 20.122933], [-0.01248, 6.104724, 0.903946], [1.939486, 7.900271, 1.795124], [1.941056, 5.249056, 2.789127], [-0.010143, 6.97296, 3.36634], [-0.00222, 4.356161, 4.589364], [0.005889, 7.139153, 14.208471], [1.957524, 8.849054, 13.591847], [5.889164, 6.22866, 12.590323], [0.004656, 7.992418, 11.695031], [0.003876, 5.380136, 10.844973], [5.867505, 7.138949, 9.968485], [0.001436, 8.886635, 9.091177], [0.001088, 6.264878, 8.263008], [1.953272, 8.07029, 7.353977], [5.859254, 5.406182, 6.354013], [-0.001925, 7.126707, 5.80379], [3.917582, 3.46106, 15.467313]]}, "relaxed_by_dft_angstrom": {"symbols": ["Pd", "Pd", "Pd", "Pd", "Pd", "Pd", "Pd", "Pd", "Pd", "Pd", "Pd", "Pd", "Pd", "Pd", "Pd", "Pd", "Pd", "Pd", "Pd", "Pd", "Pd", "Pd", "Pd", "Pd", "Pd", "Pd", "Pd", "Pd", "Pd", "Pd", "Pd", "Pd", "Pd", "Pd", "Pd", "Pd", "Pd", "Pd", "Pd", "Pd", "Pd", "Pd", "Pd", "Pd", "Pd", "Pd", "Pd", "Pd", "Pd", "Pd", "Pd", "Pd", "Pd", "Pd", "Pd", "Pd", "Pd", "Pd", "Pd", "Pd", "Pd", "Pd", "Pd", "Pd", "Pd", "Pd", "Pd", "Pd", "Pd", "Pd", "Pd", "Pd", "Pd", "Pd", "Pd", "Pd", "Pd", "Pd", "Pd", "Pd", "Pd", "Pd", "Pd", "Pd", "Pd", "Pd", "Pd", "Pd", "Zn"], "cell": [[7.8162, 0.0, 0.0], [0.0, 8.738777, 0.0], [-1.921483, 1.092347, 19.982565]], "positions": [[0.010245, 1.055951, 15.441244], [1.855774, 2.809564, 16.710605], [0.013702, 4.597082, 17.332104], [0.014277, 1.856243, 18.316082], [1.942707, 3.703596, 19.215968], [5.863691, 1.064199, 20.017464], [1.938934, 1.718428, 0.90587], [3.88831, 3.541517, 1.834143], [3.897747, 0.872439, 2.752028], [1.940394, 2.583169, 3.377839], [1.946655, 8.738415, 4.567742], [1.875543, 2.759861, 14.171036], [3.913186, 4.541843, 13.320423], [0.005897, 1.79881, 12.58073], [1.932927, 3.627014, 11.660997], [1.970824, 0.987605, 10.890734], [0.00204, 2.752723, 9.975304], [1.951204, 4.529195, 9.063078], [1.960842, 1.895199, 8.296428], [3.9108, 3.698075, 7.369393], [-0.000801, 1.035428, 6.369466], [1.955747, 2.748577, 5.825943], [1.987027, 5.424839, 15.441746], [3.922537, 7.155683, 16.674558], [1.968164, 8.904362, 17.293574], [1.947067, 6.287505, 18.288701], [3.924507, 8.062195, 19.158942], [0.016846, 5.45305, 20.068698], [3.889889, 6.10203, 0.900058], [5.849075, 7.900465, 1.792867], [5.850299, 5.251868, 2.822617], [3.892993, 6.972477, 3.358338], [3.89704, 4.35435, 4.590072], [3.913736, 7.105963, 14.195657], [5.873045, 8.846153, 13.608219], [1.937203, 6.225406, 12.59032], [3.912372, 7.98956, 11.710665], [3.911216, 5.392981, 10.790246], [1.953785, 7.139026, 9.970267], [3.910974, 8.892911, 9.095735], [3.91017, 6.279016, 8.248716], [5.86172, 8.075408, 7.356535], [1.952212, 5.407891, 6.349886], [3.907685, 7.129433, 5.798967], [3.917039, 0.939125, 15.435195], [5.987739, 2.810266, 16.708846], [3.92335, 4.606152, 17.570566], [3.923128, 1.899212, 18.219798], [5.906353, 3.703631, 19.215355], [1.985808, 1.064176, 20.017864], [5.847011, 1.728785, 0.872662], [-0.007625, 3.541156, 1.833722], [-0.014252, 0.872113, 2.75181], [5.849117, 2.583442, 3.361674], [5.856811, 8.73834, 4.5686], [5.954597, 2.758654, 14.169674], [0.006196, 4.527664, 13.568778], [3.913382, 1.828765, 12.65461], [5.891115, 3.627104, 11.661253], [5.853064, 0.988022, 10.890441], [3.911822, 2.760389, 10.002493], [5.868816, 4.53018, 9.062923], [5.858924, 1.896112, 8.291598], [-0.0021, 3.697973, 7.360988], [3.907048, 1.033591, 6.367679], [5.859639, 2.746271, 5.813937], [5.848608, 5.425397, 15.442473], [0.014991, 7.201017, 16.666075], [5.875738, 8.90458, 17.291757], [5.899779, 6.288594, 18.289339], [0.016017, 8.056329, 19.173223], [3.92578, 5.469977, 20.122013], [-0.011669, 6.102547, 0.902157], [1.9395, 7.898948, 1.791975], [1.94211, 5.249213, 2.800485], [-0.011238, 6.97216, 3.36324], [-0.001488, 4.353166, 4.58777], [0.005237, 7.136238, 14.204751], [1.955378, 8.846361, 13.608611], [5.888493, 6.224916, 12.590591], [0.003933, 7.988581, 11.697076], [0.003273, 5.375475, 10.845165], [5.867817, 7.138997, 9.970552], [0.001467, 8.894995, 9.092218], [0.001027, 6.275576, 8.263819], [1.955203, 8.076185, 7.35704], [5.861769, 5.405994, 6.342182], [-0.000457, 7.129277, 5.806217], [3.91859, 3.476599, 15.461546]]}}, {"cell": "Σ5(210) tilt boundary with one Zn", "site": "in place of one Pd, 0.1 Å from site 8, with like sites only 2.73 Å apart, 12 neighbours at 2.61–2.85 Å and the next at 3.85", "energy_from_the_grain_eV": -0.026, "k_mesh": [4, 4, 2], "energy_eV": -611077.5787232305, "stress_GPa": [[2.563, -0.0068, 0.057], [-0.0068, 2.4077, 0.086], [0.057, 0.086, -0.0395]], "total_site_moment_bohr_magnetons": 0.0, "start_made_by": "relaxation in the learned potential PET-OMat", "start_angstrom": {"symbols": ["Pd", "Pd", "Pd", "Pd", "Pd", "Pd", "Pd", "Pd", "Pd", "Pd", "Pd", "Pd", "Pd", "Pd", "Pd", "Pd", "Pd", "Pd", "Pd", "Pd", "Pd", "Pd", "Pd", "Pd", "Pd", "Pd", "Pd", "Pd", "Pd", "Pd", "Pd", "Pd", "Pd", "Pd", "Pd", "Pd", "Pd", "Pd", "Pd", "Pd", "Pd", "Pd", "Pd", "Pd", "Pd", "Pd", "Pd", "Pd", "Pd", "Pd", "Zn", "Pd", "Pd", "Pd", "Pd", "Pd", "Pd", "Pd", "Pd", "Pd", "Pd", "Pd", "Pd", "Pd", "Pd", "Pd", "Pd", "Pd", "Pd", "Pd", "Pd", "Pd", "Pd", "Pd", "Pd", "Pd", "Pd", "Pd", "Pd", "Pd", "Pd", "Pd", "Pd", "Pd", "Pd", "Pd", "Pd", "Pd"], "cell": [[7.8162, 0.0, 0.0], [0.0, 8.738777, 0.0], [-1.921483, 1.092347, 19.982565]], "positions": [[0.001283, 1.132251, 15.457893], [1.958518, 2.926115, 16.672324], [0.0067, 4.644638, 17.281156], [0.009132, 1.983332, 18.251639], [1.991459, 3.775497, 19.174677], [5.856906, 1.176245, 20.01096], [1.932391, 1.818194, 0.862706], [3.89651, 3.615258, 1.770383], [3.893054, 0.971006, 2.727831], [1.934625, 2.684101, 3.343402], [1.939482, 8.714921, 4.570613], [1.951755, 2.717384, 14.218201], [3.904433, 4.434462, 13.63801], [-0.003541, 1.765893, 12.648801], [1.949906, 3.557484, 11.72547], [1.948826, 0.924029, 10.906029], [-0.004295, 2.670675, 10.007457], [1.947732, 4.417084, 9.110452], [1.947237, 1.78663, 8.290145], [3.903936, 3.576554, 7.36359], [-0.007491, 0.908079, 6.395977], [1.944537, 2.62925, 5.798862], [1.955459, 5.505865, 15.44615], [3.91548, 7.292932, 16.657792], [1.963637, 9.013816, 17.289547], [1.969553, 6.340959, 18.237366], [3.918142, 8.152469, 19.148893], [0.010873, 5.526824, 19.999711], [3.894501, 6.186089, 0.861977], [5.841802, 8.032111, 1.769825], [5.842773, 5.338835, 2.756513], [3.894298, 7.064495, 3.342994], [3.899689, 4.342534, 4.564193], [3.906707, 7.089292, 14.207213], [5.859153, 8.806655, 13.633947], [1.949472, 6.136619, 12.644233], [3.904347, 7.928843, 11.719949], [3.903177, 5.29286, 10.907467], [1.948284, 7.039536, 10.006222], [3.901593, 8.787548, 9.109496], [3.90214, 6.154994, 8.292271], [5.854033, 7.947056, 7.365366], [1.944549, 5.278642, 6.395494], [3.901741, 6.991223, 5.798448], [3.911567, 1.134678, 15.452475], [5.874694, 2.922963, 16.673098], [3.916468, 4.642688, 17.272953], [3.916783, 1.990897, 18.254902], [5.844935, 3.775852, 19.174546], [1.980568, 1.175218, 20.011206], [5.840266, 1.803629, 0.840621], [-0.029389, 3.615287, 1.770641], [-0.024673, 0.971359, 2.728035], [5.841216, 2.686577, 3.305162], [5.846542, 8.732494, 4.564347], [5.859157, 2.721111, 14.218399], [-0.000414, 4.435046, 13.638395], [3.905067, 1.766243, 12.646766], [5.858025, 3.556592, 11.725538], [5.858032, 0.925571, 10.903079], [3.901625, 2.670916, 10.007468], [5.856024, 4.417597, 9.113976], [5.854954, 1.787463, 8.290982], [-0.012009, 3.576538, 7.36404], [3.8964, 0.908306, 6.39612], [5.85363, 2.617191, 5.78788], [5.8657, 5.502771, 15.444295], [0.009371, 7.290057, 16.665592], [5.867401, 9.011807, 17.291217], [5.864498, 6.341934, 18.236912], [0.010416, 8.145818, 19.153117], [3.919157, 5.51257, 20.014927], [-0.02871, 6.186327, 0.861964], [1.933354, 7.994114, 1.77079], [1.934611, 5.341702, 2.74606], [-0.025843, 7.064258, 3.343041], [-0.021773, 4.341986, 4.564349], [-0.004492, 7.092618, 14.212298], [1.952342, 8.804345, 13.63559], [5.860003, 6.134395, 12.643867], [-0.004464, 7.928371, 11.721271], [-0.004417, 5.292112, 10.907337], [5.857148, 7.040347, 10.006924], [-0.00584, 8.787686, 9.109252], [-0.007936, 6.155053, 8.29192], [1.946156, 7.944276, 7.364757], [5.852934, 5.27508, 6.393447], [-0.011347, 6.991714, 5.798282]]}, "relaxed_by_dft_angstrom": {"symbols": ["Pd", "Pd", "Pd", "Pd", "Pd", "Pd", "Pd", "Pd", "Pd", "Pd", "Pd", "Pd", "Pd", "Pd", "Pd", "Pd", "Pd", "Pd", "Pd", "Pd", "Pd", "Pd", "Pd", "Pd", "Pd", "Pd", "Pd", "Pd", "Pd", "Pd", "Pd", "Pd", "Pd", "Pd", "Pd", "Pd", "Pd", "Pd", "Pd", "Pd", "Pd", "Pd", "Pd", "Pd", "Pd", "Pd", "Pd", "Pd", "Pd", "Pd", "Zn", "Pd", "Pd", "Pd", "Pd", "Pd", "Pd", "Pd", "Pd", "Pd", "Pd", "Pd", "Pd", "Pd", "Pd", "Pd", "Pd", "Pd", "Pd", "Pd", "Pd", "Pd", "Pd", "Pd", "Pd", "Pd", "Pd", "Pd", "Pd", "Pd", "Pd", "Pd", "Pd", "Pd", "Pd", "Pd", "Pd", "Pd"], "cell": [[7.8162, 0.0, 0.0], [0.0, 8.738777, 0.0], [-1.921483, 1.092347, 19.982565]], "positions": [[0.002127, 1.134347, 15.468358], [1.959411, 2.927283, 16.670055], [0.007572, 4.646892, 17.275909], [0.008772, 1.985704, 18.256858], [1.993609, 3.773401, 19.172191], [5.853502, 1.180814, 20.022856], [1.932466, 1.820957, 0.865141], [3.899251, 3.612798, 1.765262], [3.888914, 0.974906, 2.736859], [1.934048, 2.694245, 3.343481], [1.939804, 8.709907, 4.573293], [1.952899, 2.716242, 14.211593], [3.905713, 4.432141, 13.647078], [-0.003374, 1.757848, 12.64829], [1.948428, 3.548142, 11.719705], [1.948134, 0.914618, 10.910092], [-0.005562, 2.671361, 10.004892], [1.947721, 4.424775, 9.104421], [1.947205, 1.792951, 8.294029], [3.90543, 3.580043, 7.360047], [-0.007504, 0.907845, 6.385743], [1.945992, 2.625969, 5.803629], [1.955651, 5.505862, 15.446509], [3.916955, 7.301115, 16.659085], [1.964984, 9.018486, 17.300697], [1.969565, 6.341458, 18.234461], [3.9181, 8.15545, 19.152383], [0.010396, 5.526227, 19.997613], [3.901238, 6.186283, 0.860783], [5.841522, 8.048055, 1.774924], [5.842644, 5.341762, 2.754473], [3.897074, 7.066385, 3.342237], [3.904143, 4.345421, 4.557815], [3.905682, 7.085847, 14.204459], [5.860637, 8.802788, 13.650214], [1.9496, 6.127876, 12.642391], [3.903783, 7.919445, 11.717732], [3.902545, 5.283416, 10.908754], [1.947872, 7.039313, 10.005617], [3.901811, 8.795605, 9.107725], [3.902596, 6.160234, 8.294319], [5.854473, 7.951902, 7.365001], [1.94515, 5.275475, 6.381877], [3.897952, 6.98899, 5.80519], [3.910659, 1.134539, 15.456357], [5.87385, 2.927847, 16.669899], [3.915569, 4.647277, 17.268678], [3.917238, 1.998888, 18.261684], [5.842261, 3.773327, 19.172529], [1.983565, 1.18065, 20.022331], [5.840248, 1.801774, 0.833154], [-0.032127, 3.612888, 1.76548], [-0.019738, 0.974728, 2.737758], [5.841945, 2.679081, 3.290483], [5.847722, 8.720562, 4.570433], [5.858051, 2.715739, 14.21149], [-0.002336, 4.431392, 13.649809], [3.904498, 1.757168, 12.644901], [5.858462, 3.548046, 11.720617], [5.857851, 0.91648, 10.906367], [3.902218, 2.671481, 10.005419], [5.855898, 4.425334, 9.108887], [5.855352, 1.793586, 8.290293], [-0.012828, 3.580357, 7.359483], [3.89744, 0.907854, 6.386083], [5.853911, 2.616366, 5.780893], [5.865058, 5.50553, 15.446453], [0.008313, 7.298888, 16.666334], [5.866454, 9.018906, 17.30121], [5.864358, 6.341179, 18.234573], [0.009789, 8.144773, 19.157641], [3.918601, 5.503795, 20.011755], [-0.036536, 6.186417, 0.860733], [1.933657, 7.991788, 1.772339], [1.934841, 5.342948, 2.739189], [-0.028906, 7.066131, 3.341951], [-0.024807, 4.345919, 4.557662], [-0.002889, 7.087127, 14.20933], [1.95078, 8.802528, 13.652737], [5.859612, 6.127672, 12.641771], [-0.0052, 7.919695, 11.7193], [-0.004519, 5.283525, 10.908896], [5.856863, 7.04043, 10.005481], [-0.006464, 8.795522, 9.107419], [-0.007994, 6.160171, 8.293941], [1.946183, 7.949444, 7.367773], [5.852859, 5.275737, 6.381157], [-0.006458, 6.988764, 5.80477]]}}, {"cell": "clean Σ9(221) tilt boundary", "k_mesh": [4, 4, 2], "energy_eV": -670623.1949823946, "stress_GPa": [[1.4037, -0.0, 0.0], [-0.0, 0.1951, 0.0384], [0.0, 0.0384, -0.5038]], "total_site_moment_bohr_magnetons": 0.0, "start_made_by": "relaxation in the learned potential PET-OMat", "start_angstrom": {"symbols": ["Pd", "Pd", "Pd", "Pd", "Pd", "Pd", "Pd", "Pd", "Pd", "Pd", "Pd", "Pd", "Pd", "Pd", "Pd", "Pd", "Pd", "Pd", "Pd", "Pd", "Pd", "Pd", "Pd", "Pd", "Pd", "Pd", "Pd", "Pd", "Pd", "Pd", "Pd", "Pd", "Pd", "Pd", "Pd", "Pd", "Pd", "Pd", "Pd", "Pd", "Pd", "Pd", "Pd", "Pd", "Pd", "Pd", "Pd", "Pd", "Pd", "Pd", "Pd", "Pd", "Pd", "Pd", "Pd", "Pd", "Pd", "Pd", "Pd", "Pd", "Pd", "Pd", "Pd", "Pd", "Pd", "Pd", "Pd", "Pd", "Pd", "Pd", "Pd", "Pd", "Pd", "Pd", "Pd", "Pd", "Pd", "Pd", "Pd", "Pd", "Pd", "Pd", "Pd", "Pd", "Pd", "Pd", "Pd", "Pd", "Pd", "Pd", "Pd", "Pd", "Pd", "Pd", "Pd", "Pd"], "cell": [[8.290332, -0.0, -0.0], [0.0, 8.290332, -0.0], [-0.0, -0.829033, 21.45435]], "positions": [[0.69527, 4.89909, 16.166344], [2.076992, 0.810396, 17.327598], [0.69527, 3.049759, 17.936848], [2.076992, 5.432188, 18.452861], [0.69527, -0.615009, 19.150473], [2.076992, 1.679706, 19.903802], [0.69527, 4.024888, 20.475578], [2.076992, 6.334565, 21.094363], [0.69527, 1.134048, 0.386601], [2.076992, 3.443725, 1.005386], [0.69527, 5.788907, 1.577162], [2.076992, 8.083622, 2.330491], [0.69527, 2.036425, 3.028103], [2.076992, 4.418855, 3.544117], [0.69527, 6.658217, 4.153366], [2.076992, 2.569524, 5.31462], [2.076992, 7.167087, 15.620691], [0.69527, 1.235042, 15.027738], [2.076992, 3.478372, 14.340976], [0.69527, 5.801239, 13.632337], [2.076992, -0.168265, 13.031997], [0.69527, 2.124905, 12.386437], [2.076992, 4.421318, 11.703993], [0.69527, 6.730437, 11.05559], [2.076992, 0.738176, 10.425375], [0.69527, 3.047296, 9.776971], [2.076992, 5.343708, 9.094527], [0.69527, 7.636878, 8.448967], [2.076992, 1.667375, 7.848627], [0.69527, 3.990242, 7.139988], [2.076992, 6.233572, 6.453226], [0.69527, 0.301526, 5.860273], [3.458714, 4.89909, 16.166344], [4.840436, 0.810396, 17.327598], [3.458714, 3.049759, 17.936848], [4.840436, 5.432188, 18.452861], [3.458714, -0.615009, 19.150473], [4.840436, 1.679706, 19.903802], [3.458714, 4.024888, 20.475578], [4.840436, 6.334565, 21.094363], [3.458714, 1.134048, 0.386601], [4.840436, 3.443725, 1.005386], [3.458714, 5.788907, 1.577162], [4.840436, 8.083622, 2.330491], [3.458714, 2.036425, 3.028103], [4.840436, 4.418855, 3.544117], [3.458714, 6.658217, 4.153366], [4.840436, 2.569524, 5.31462], [4.840436, 7.167087, 15.620691], [3.458714, 1.235042, 15.027738], [4.840436, 3.478372, 14.340976], [3.458714, 5.801239, 13.632337], [4.840436, -0.168265, 13.031997], [3.458714, 2.124905, 12.386437], [4.840436, 4.421318, 11.703993], [3.458714, 6.730437, 11.05559], [4.840436, 0.738176, 10.425375], [3.458714, 3.047296, 9.776971], [4.840436, 5.343708, 9.094527], [3.458714, 7.636878, 8.448967], [4.840436, 1.667375, 7.848627], [3.458714, 3.990242, 7.139988], [4.840436, 6.233572, 6.453226], [3.458714, 0.301526, 5.860273], [6.222158, 4.89909, 16.166344], [7.60388, 0.810396, 17.327598], [6.222158, 3.049759, 17.936848], [7.60388, 5.432188, 18.452861], [6.222158, -0.615009, 19.150473], [7.60388, 1.679706, 19.903802], [6.222158, 4.024888, 20.475578], [7.60388, 6.334565, 21.094363], [6.222158, 1.134048, 0.386601], [7.60388, 3.443725, 1.005386], [6.222158, 5.788907, 1.577162], [7.60388, 8.083622, 2.330491], [6.222158, 2.036425, 3.028103], [7.60388, 4.418855, 3.544117], [6.222158, 6.658217, 4.153366], [7.60388, 2.569524, 5.31462], [7.60388, 7.167087, 15.620691], [6.222158, 1.235042, 15.027738], [7.60388, 3.478372, 14.340976], [6.222158, 5.801239, 13.632337], [7.60388, -0.168265, 13.031997], [6.222158, 2.124905, 12.386437], [7.60388, 4.421318, 11.703993], [6.222158, 6.730437, 11.05559], [7.60388, 0.738176, 10.425375], [6.222158, 3.047296, 9.776971], [7.60388, 5.343708, 9.094527], [6.222158, 7.636878, 8.448967], [7.60388, 1.667375, 7.848627], [6.222158, 3.990242, 7.139988], [7.60388, 6.233572, 6.453226], [6.222158, 0.301526, 5.860273]]}, "relaxed_by_dft_angstrom": {"symbols": ["Pd", "Pd", "Pd", "Pd", "Pd", "Pd", "Pd", "Pd", "Pd", "Pd", "Pd", "Pd", "Pd", "Pd", "Pd", "Pd", "Pd", "Pd", "Pd", "Pd", "Pd", "Pd", "Pd", "Pd", "Pd", "Pd", "Pd", "Pd", "Pd", "Pd", "Pd", "Pd", "Pd", "Pd", "Pd", "Pd", "Pd", "Pd", "Pd", "Pd", "Pd", "Pd", "Pd", "Pd", "Pd", "Pd", "Pd", "Pd", "Pd", "Pd", "Pd", "Pd", "Pd", "Pd", "Pd", "Pd", "Pd", "Pd", "Pd", "Pd", "Pd", "Pd", "Pd", "Pd", "Pd", "Pd", "Pd", "Pd", "Pd", "Pd", "Pd", "Pd", "Pd", "Pd", "Pd", "Pd", "Pd", "Pd", "Pd", "Pd", "Pd", "Pd", "Pd", "Pd", "Pd", "Pd", "Pd", "Pd", "Pd", "Pd", "Pd", "Pd", "Pd", "Pd", "Pd", "Pd"], "cell": [[8.290332, 0.0, 0.0], [0.0, 8.290332, 0.0], [0.0, -0.829033, 21.45435]], "positions": [[0.69527, 4.89909, 16.166344], [2.076992, 0.810396, 17.327598], [0.69527, 3.049759, 17.936848], [2.076992, 5.432188, 18.452861], [0.69527, -0.615009, 19.150473], [2.076992, 1.679706, 19.903802], [0.69527, 4.024888, 20.475578], [2.076992, 6.334565, 21.094363], [0.69527, 1.134048, 0.386601], [2.076992, 3.443725, 1.005386], [0.69527, 5.788907, 1.577162], [2.076992, 8.083622, 2.330491], [0.69527, 2.036425, 3.028103], [2.076992, 4.418855, 3.544117], [0.69527, 6.658217, 4.153366], [2.076992, 2.569524, 5.31462], [2.076992, 7.167087, 15.620691], [0.69527, 1.235042, 15.027738], [2.076992, 3.478372, 14.340976], [0.69527, 5.801239, 13.632337], [2.076992, -0.168265, 13.031997], [0.69527, 2.124905, 12.386437], [2.076992, 4.421318, 11.703993], [0.69527, 6.730437, 11.05559], [2.076992, 0.738176, 10.425375], [0.69527, 3.047296, 9.776971], [2.076992, 5.343708, 9.094527], [0.69527, 7.636878, 8.448967], [2.076992, 1.667375, 7.848627], [0.69527, 3.990242, 7.139988], [2.076992, 6.233572, 6.453226], [0.69527, 0.301526, 5.860273], [3.458714, 4.89909, 16.166344], [4.840436, 0.810396, 17.327598], [3.458714, 3.049759, 17.936848], [4.840436, 5.432188, 18.452861], [3.458714, -0.615009, 19.150473], [4.840436, 1.679706, 19.903802], [3.458714, 4.024888, 20.475578], [4.840436, 6.334565, 21.094363], [3.458714, 1.134048, 0.386601], [4.840436, 3.443725, 1.005386], [3.458714, 5.788907, 1.577162], [4.840436, 8.083622, 2.330491], [3.458714, 2.036425, 3.028103], [4.840436, 4.418855, 3.544117], [3.458714, 6.658217, 4.153366], [4.840436, 2.569524, 5.31462], [4.840436, 7.167087, 15.620691], [3.458714, 1.235042, 15.027738], [4.840436, 3.478372, 14.340976], [3.458714, 5.801239, 13.632337], [4.840436, -0.168265, 13.031997], [3.458714, 2.124905, 12.386437], [4.840436, 4.421318, 11.703993], [3.458714, 6.730437, 11.05559], [4.840436, 0.738176, 10.425375], [3.458714, 3.047296, 9.776971], [4.840436, 5.343708, 9.094527], [3.458714, 7.636878, 8.448967], [4.840436, 1.667375, 7.848627], [3.458714, 3.990242, 7.139988], [4.840436, 6.233572, 6.453226], [3.458714, 0.301526, 5.860273], [6.222158, 4.89909, 16.166344], [7.60388, 0.810396, 17.327598], [6.222158, 3.049759, 17.936848], [7.60388, 5.432188, 18.452861], [6.222158, -0.615009, 19.150473], [7.60388, 1.679706, 19.903802], [6.222158, 4.024888, 20.475578], [7.60388, 6.334565, 21.094363], [6.222158, 1.134048, 0.386601], [7.60388, 3.443725, 1.005386], [6.222158, 5.788907, 1.577162], [7.60388, 8.083622, 2.330491], [6.222158, 2.036425, 3.028103], [7.60388, 4.418855, 3.544117], [6.222158, 6.658217, 4.153366], [7.60388, 2.569524, 5.31462], [7.60388, 7.167087, 15.620691], [6.222158, 1.235042, 15.027738], [7.60388, 3.478372, 14.340976], [6.222158, 5.801239, 13.632337], [7.60388, -0.168265, 13.031997], [6.222158, 2.124905, 12.386437], [7.60388, 4.421318, 11.703993], [6.222158, 6.730437, 11.05559], [7.60388, 0.738176, 10.425375], [6.222158, 3.047296, 9.776971], [7.60388, 5.343708, 9.094527], [6.222158, 7.636878, 8.448967], [7.60388, 1.667375, 7.848627], [6.222158, 3.990242, 7.139988], [7.60388, 6.233572, 6.453226], [6.222158, 0.301526, 5.860273]]}}, {"cell": "Σ9(221) tilt boundary with one Zn", "site": "in place of one Pd, 0.1 Å from site 1, with like sites only 2.76 Å apart, 10 neighbours at 2.49–2.76 Å and the next at 3.81", "energy_from_the_grain_eV": -0.131, "k_mesh": [4, 4, 2], "energy_eV": -666964.8154931377, "stress_GPa": [[1.5387, -0.0, 0.0], [-0.0, 0.5611, 0.0271], [0.0, 0.0271, 0.0369]], "total_site_moment_bohr_magnetons": 0.0, "start_made_by": "relaxation in the learned potential PET-OMat", "start_angstrom": {"symbols": ["Zn", "Pd", "Pd", "Pd", "Pd", "Pd", "Pd", "Pd", "Pd", "Pd", "Pd", "Pd", "Pd", "Pd", "Pd", "Pd", "Pd", "Pd", "Pd", "Pd", "Pd", "Pd", "Pd", "Pd", "Pd", "Pd", "Pd", "Pd", "Pd", "Pd", "Pd", "Pd", "Pd", "Pd", "Pd", "Pd", "Pd", "Pd", "Pd", "Pd", "Pd", "Pd", "Pd", "Pd", "Pd", "Pd", "Pd", "Pd", "Pd", "Pd", "Pd", "Pd", "Pd", "Pd", "Pd", "Pd", "Pd", "Pd", "Pd", "Pd", "Pd", "Pd", "Pd", "Pd", "Pd", "Pd", "Pd", "Pd", "Pd", "Pd", "Pd", "Pd", "Pd", "Pd", "Pd", "Pd", "Pd", "Pd", "Pd", "Pd", "Pd", "Pd", "Pd", "Pd", "Pd", "Pd", "Pd", "Pd", "Pd", "Pd", "Pd", "Pd", "Pd", "Pd", "Pd", "Pd"], "cell": [[8.290332, 0.0, 0.0], [0.0, 8.290332, 0.0], [0.0, -0.829033, 21.45435]], "positions": [[0.696214, 4.939442, 16.159614], [2.084032, 0.823989, 17.337666], [0.696214, 3.085577, 17.845054], [2.071929, 5.461903, 18.389111], [0.696214, -0.601458, 19.14896], [2.0712, 1.698388, 19.90123], [0.696214, 4.043391, 20.419754], [2.076411, 6.339702, 21.080731], [0.696214, 1.139041, 0.383043], [2.075997, 3.458282, 0.992455], [0.696214, 5.795919, 1.560798], [2.076602, 8.088785, 2.330869], [0.696214, 2.045988, 3.02216], [2.077434, 4.42444, 3.536028], [0.696214, 6.661, 4.155178], [2.075508, 2.577487, 5.317805], [2.069379, 7.133219, 15.677301], [0.696214, 1.202678, 15.050983], [2.058494, 3.474525, 14.389728], [0.696214, 5.785174, 13.688155], [2.076978, -0.184009, 13.059987], [0.696214, 2.117406, 12.421214], [2.075917, 4.417976, 11.733312], [0.696214, 6.725905, 11.077723], [2.075739, 0.734722, 10.440938], [0.696214, 3.04601, 9.801181], [2.076986, 5.343504, 9.110982], [0.696214, 7.637973, 8.46123], [2.076775, 1.670905, 7.85845], [0.696214, 3.99297, 7.153961], [2.077084, 6.238236, 6.462114], [0.696214, 0.304367, 5.868265], [3.445407, 4.870951, 16.155322], [4.84138, 0.820256, 17.332559], [3.46224, 3.057109, 17.952236], [4.84138, 5.451118, 18.433241], [3.459348, -0.602471, 19.156097], [4.84138, 1.692842, 19.91554], [3.45898, 4.046182, 20.467956], [4.84138, 6.347766, 21.093653], [3.457431, 1.142441, 0.390748], [4.84138, 3.45542, 1.00914], [3.459799, 5.800802, 1.575007], [4.84138, 8.092694, 2.335017], [3.458194, 2.045421, 3.029249], [4.84138, 4.427646, 3.54582], [3.457914, 6.664225, 4.157801], [4.84138, 2.575785, 5.317445], [4.84138, 7.154262, 15.644092], [3.461976, 1.233959, 15.031909], [4.84138, 3.480223, 14.334792], [3.461041, 5.801966, 13.644957], [4.84138, -0.168192, 13.042139], [3.458379, 2.119063, 12.391433], [4.84138, 4.422131, 11.708116], [3.458425, 6.730421, 11.066048], [4.84138, 0.735804, 10.42691], [3.458168, 3.04776, 9.787221], [4.84138, 5.346083, 9.101046], [3.45875, 7.638992, 8.45596], [4.84138, 1.6718, 7.852804], [3.458755, 3.994453, 7.147084], [4.84138, 6.238634, 6.458203], [3.458924, 0.307597, 5.865894], [6.237353, 4.870951, 16.155322], [7.598728, 0.823989, 17.337666], [6.22052, 3.057109, 17.952236], [7.610831, 5.461903, 18.389111], [6.223413, -0.602471, 19.156097], [7.61156, 1.698388, 19.90123], [6.223781, 4.046182, 20.467956], [7.606349, 6.339702, 21.080731], [6.22533, 1.142441, 0.390748], [7.606764, 3.458282, 0.992455], [6.222962, 5.800802, 1.575007], [7.606158, 8.088785, 2.330869], [6.224567, 2.045421, 3.029249], [7.605326, 4.42444, 3.536028], [6.224846, 6.664225, 4.157801], [7.607252, 2.577487, 5.317805], [7.613382, 7.133219, 15.677301], [6.220784, 1.233959, 15.031909], [7.624267, 3.474525, 14.389728], [6.221719, 5.801966, 13.644957], [7.605782, -0.184009, 13.059987], [6.224381, 2.119063, 12.391433], [7.606843, 4.417976, 11.733312], [6.224335, 6.730421, 11.066048], [7.607021, 0.734722, 10.440938], [6.224593, 3.04776, 9.787221], [7.605774, 5.343504, 9.110982], [6.22401, 7.638992, 8.45596], [7.605985, 1.670905, 7.85845], [6.224006, 3.994453, 7.147084], [7.605676, 6.238236, 6.462114], [6.223836, 0.307597, 5.865894]]}, "relaxed_by_dft_angstrom": {"symbols": ["Zn", "Pd", "Pd", "Pd", "Pd", "Pd", "Pd", "Pd", "Pd", "Pd", "Pd", "Pd", "Pd", "Pd", "Pd", "Pd", "Pd", "Pd", "Pd", "Pd", "Pd", "Pd", "Pd", "Pd", "Pd", "Pd", "Pd", "Pd", "Pd", "Pd", "Pd", "Pd", "Pd", "Pd", "Pd", "Pd", "Pd", "Pd", "Pd", "Pd", "Pd", "Pd", "Pd", "Pd", "Pd", "Pd", "Pd", "Pd", "Pd", "Pd", "Pd", "Pd", "Pd", "Pd", "Pd", "Pd", "Pd", "Pd", "Pd", "Pd", "Pd", "Pd", "Pd", "Pd", "Pd", "Pd", "Pd", "Pd", "Pd", "Pd", "Pd", "Pd", "Pd", "Pd", "Pd", "Pd", "Pd", "Pd", "Pd", "Pd", "Pd", "Pd", "Pd", "Pd", "Pd", "Pd", "Pd", "Pd", "Pd", "Pd", "Pd", "Pd", "Pd", "Pd", "Pd", "Pd"], "cell": [[8.290332, 0.0, 0.0], [0.0, 8.290332, 0.0], [0.0, -0.829033, 21.45435]], "positions": [[0.696214, 4.956607, 16.155672], [2.08608, 0.808417, 17.341673], [0.696214, 3.082687, 17.801804], [2.068373, 5.45176, 18.379971], [0.696214, -0.613222, 19.147469], [2.068454, 1.698435, 19.897312], [0.696214, 4.03687, 20.403786], [2.075781, 6.334874, 21.081366], [0.696214, 1.139894, 0.374475], [2.075176, 3.459508, 0.992684], [0.696214, 5.796584, 1.553807], [2.076813, 8.097793, 2.322266], [0.696214, 2.055892, 3.025541], [2.077157, 4.434281, 3.53885], [0.696214, 6.679769, 4.146214], [2.075419, 2.580875, 5.32107], [2.069414, 7.127846, 15.671035], [0.696214, 1.194818, 15.060926], [2.055574, 3.47625, 14.414017], [0.696214, 5.778548, 13.691507], [2.076337, -0.186215, 13.060044], [0.696214, 2.119827, 12.439603], [2.074863, 4.414194, 11.744504], [0.696214, 6.717786, 11.072755], [2.075586, 0.736119, 10.455577], [0.696214, 3.04415, 9.807465], [2.076576, 5.338054, 9.108197], [0.696214, 7.634469, 8.466217], [2.075844, 1.667753, 7.867334], [0.696214, 3.990597, 7.15884], [2.076542, 6.23801, 6.452768], [0.696214, 0.308282, 5.878043], [3.451635, 4.883425, 16.157452], [4.84138, 0.800397, 17.33705], [3.462266, 3.047797, 17.941766], [4.84138, 5.438059, 18.438677], [3.45876, -0.61194, 19.160351], [4.84138, 1.693064, 19.914216], [3.45607, 4.042385, 20.461236], [4.84138, 6.345144, 21.097922], [3.45898, 1.145641, 0.38646], [4.84138, 3.460521, 1.011938], [3.459155, 5.80209, 1.57147], [4.84138, 8.101583, 2.331594], [3.458147, 2.055443, 3.033851], [4.84138, 4.438579, 3.549646], [3.457449, 6.682785, 4.150208], [4.84138, 2.579302, 5.320044], [4.84138, 7.158989, 15.620357], [3.463725, 1.236778, 15.036447], [4.84138, 3.489258, 14.333954], [3.46, 5.802375, 13.638585], [4.84138, -0.16771, 13.032099], [3.456511, 2.125291, 12.402993], [4.84138, 4.422117, 11.709054], [3.458311, 6.723367, 11.056432], [4.84138, 0.737977, 10.436407], [3.457323, 3.045525, 9.788154], [4.84138, 5.340872, 9.093522], [3.458096, 7.635347, 8.459112], [4.84138, 1.669266, 7.859994], [3.45832, 3.993223, 7.149905], [4.84138, 6.238873, 6.448104], [3.458982, 0.311343, 5.875083], [6.231125, 4.883425, 16.157452], [7.59668, 0.808417, 17.341673], [6.220494, 3.047797, 17.941766], [7.614387, 5.45176, 18.379971], [6.224, -0.61194, 19.160351], [7.614306, 1.698435, 19.897312], [6.22669, 4.042385, 20.461236], [7.60698, 6.334874, 21.081366], [6.22378, 1.145641, 0.38646], [7.607584, 3.459508, 0.992684], [6.223605, 5.80209, 1.57147], [7.605947, 8.097793, 2.322266], [6.224613, 2.055443, 3.033851], [7.605603, 4.434281, 3.53885], [6.225311, 6.682785, 4.150208], [7.607341, 2.580875, 5.32107], [7.613346, 7.127846, 15.671035], [6.219035, 1.236778, 15.036447], [7.627186, 3.47625, 14.414017], [6.222761, 5.802375, 13.638585], [7.606423, -0.186215, 13.060044], [6.226249, 2.125291, 12.402993], [7.607897, 4.414194, 11.744504], [6.224449, 6.723367, 11.056432], [7.607174, 0.736119, 10.455577], [6.225437, 3.045525, 9.788154], [7.606184, 5.338054, 9.108197], [6.224664, 7.635347, 8.459112], [7.606916, 1.667753, 7.867334], [6.22444, 3.993223, 7.149905], [7.606219, 6.23801, 6.452768], [6.223778, 0.311343, 5.875083]]}}, {"cell": "Σ9(221) tilt boundary with one Zn", "site": "in place of one Pd, 0.0 Å from site 8, with like sites only 2.76 Å apart, 12 neighbours at 2.65–2.79 Å and the next at 3.88", "energy_from_the_grain_eV": -0.021, "k_mesh": [4, 4, 2], "energy_eV": -666964.7105995606, "stress_GPa": [[1.5464, -0.0, 0.0], [-0.0, 0.4204, 0.0852], [0.0, 0.0852, -0.3404]], "total_site_moment_bohr_magnetons": 0.0, "start_made_by": "relaxation in the learned potential PET-OMat", "start_angstrom": {"symbols": ["Pd", "Pd", "Pd", "Pd", "Pd", "Pd", "Zn", "Pd", "Pd", "Pd", "Pd", "Pd", "Pd", "Pd", "Pd", "Pd", "Pd", "Pd", "Pd", "Pd", "Pd", "Pd", "Pd", "Pd", "Pd", "Pd", "Pd", "Pd", "Pd", "Pd", "Pd", "Pd", "Pd", "Pd", "Pd", "Pd", "Pd", "Pd", "Pd", "Pd", "Pd", "Pd", "Pd", "Pd", "Pd", "Pd", "Pd", "Pd", "Pd", "Pd", "Pd", "Pd", "Pd", "Pd", "Pd", "Pd", "Pd", "Pd", "Pd", "Pd", "Pd", "Pd", "Pd", "Pd", "Pd", "Pd", "Pd", "Pd", "Pd", "Pd", "Pd", "Pd", "Pd", "Pd", "Pd", "Pd", "Pd", "Pd", "Pd", "Pd", "Pd", "Pd", "Pd", "Pd", "Pd", "Pd", "Pd", "Pd", "Pd", "Pd", "Pd", "Pd", "Pd", "Pd", "Pd", "Pd"], "cell": [[8.290332, 0.0, 0.0], [0.0, 8.290332, 0.0], [0.0, -0.829033, 21.45435]], "positions": [[0.696214, 4.896632, 16.178795], [2.07633, 0.833407, 17.336621], [0.696214, 3.08342, 17.995948], [2.071248, 5.438051, 18.472766], [0.696214, -0.601914, 19.150954], [2.069082, 1.695259, 19.916797], [0.696214, 4.02958, 20.46839], [2.067928, 6.314036, 21.085847], [0.696214, 1.119819, 0.385516], [2.067432, 3.453352, 0.99187], [0.696214, 5.776821, 1.550449], [2.077016, 8.071641, 2.326668], [0.696214, 2.029526, 3.01892], [2.07727, 4.418777, 3.532229], [0.696214, 6.653557, 4.159281], [2.075067, 2.574796, 5.311797], [2.076189, 7.172617, 15.636519], [0.696214, 1.235324, 15.030943], [2.077797, 3.482438, 14.348254], [0.696214, 5.805808, 13.642184], [2.078242, -0.165484, 13.039144], [0.696214, 2.128921, 12.391986], [2.077695, 4.426218, 11.710465], [0.696214, 6.735352, 11.061875], [2.077978, 0.743878, 10.430342], [0.696214, 3.052028, 9.780687], [2.077979, 5.34871, 9.099968], [0.696214, 7.643847, 8.455472], [2.077888, 1.673648, 7.849377], [0.696214, 3.996334, 7.14109], [2.077241, 6.242064, 6.461921], [0.696214, 0.304543, 5.861134], [3.458873, 4.90479, 16.174521], [4.84138, 0.817701, 17.334228], [3.460314, 3.056636, 17.94226], [4.84138, 5.429833, 18.46617], [3.461983, -0.609581, 19.159729], [4.84138, 1.693554, 19.910925], [3.431422, 4.02553, 20.480984], [4.84138, 6.329524, 21.101156], [3.460978, 1.13935, 0.391575], [4.84138, 3.455282, 1.008717], [3.462172, 5.79218, 1.58341], [4.84138, 8.083896, 2.3385], [3.459598, 2.032029, 3.030774], [4.84138, 4.41834, 3.547261], [3.458209, 6.655822, 4.162369], [4.84138, 2.573037, 5.318166], [4.84138, 7.171793, 15.62891], [3.459067, 1.238133, 15.033649], [4.84138, 3.482116, 14.345764], [3.45937, 5.806018, 13.641054], [4.84138, -0.164645, 13.038589], [3.459308, 2.128994, 12.391931], [4.84138, 4.426373, 11.709927], [3.459606, 6.735531, 11.062118], [4.84138, 0.743235, 10.431076], [3.459437, 3.052424, 9.781139], [4.84138, 5.348563, 9.100058], [3.459584, 7.643637, 8.45467], [4.84138, 1.672889, 7.852482], [3.459017, 3.995727, 7.14116], [4.84138, 6.24102, 6.461797], [3.4593, 0.307065, 5.861924], [6.223887, 4.90479, 16.174521], [7.60643, 0.833407, 17.336621], [6.222446, 3.056636, 17.94226], [7.611512, 5.438051, 18.472766], [6.220777, -0.609581, 19.159729], [7.613678, 1.695259, 19.916797], [6.251338, 4.02553, 20.480984], [7.614832, 6.314036, 21.085847], [6.221782, 1.13935, 0.391575], [7.615328, 3.453352, 0.99187], [6.220588, 5.79218, 1.58341], [7.605744, 8.071641, 2.326668], [6.223162, 2.032029, 3.030774], [7.60549, 4.418777, 3.532229], [6.224551, 6.655822, 4.162369], [7.607694, 2.574796, 5.311797], [7.606572, 7.172617, 15.636519], [6.223693, 1.238133, 15.033649], [7.604963, 3.482438, 14.348254], [6.22339, 5.806018, 13.641054], [7.604518, -0.165484, 13.039144], [6.223452, 2.128994, 12.391931], [7.605065, 4.426218, 11.710465], [6.223154, 6.735531, 11.062118], [7.604782, 0.743878, 10.430342], [6.223323, 3.052424, 9.781139], [7.604782, 5.34871, 9.099968], [6.223176, 7.643637, 8.45467], [7.604872, 1.673648, 7.849377], [6.223743, 3.995727, 7.14116], [7.605519, 6.242064, 6.461921], [6.22346, 0.307065, 5.861924]]}, "relaxed_by_dft_angstrom": {"symbols": ["Pd", "Pd", "Pd", "Pd", "Pd", "Pd", "Zn", "Pd", "Pd", "Pd", "Pd", "Pd", "Pd", "Pd", "Pd", "Pd", "Pd", "Pd", "Pd", "Pd", "Pd", "Pd", "Pd", "Pd", "Pd", "Pd", "Pd", "Pd", "Pd", "Pd", "Pd", "Pd", "Pd", "Pd", "Pd", "Pd", "Pd", "Pd", "Pd", "Pd", "Pd", "Pd", "Pd", "Pd", "Pd", "Pd", "Pd", "Pd", "Pd", "Pd", "Pd", "Pd", "Pd", "Pd", "Pd", "Pd", "Pd", "Pd", "Pd", "Pd", "Pd", "Pd", "Pd", "Pd", "Pd", "Pd", "Pd", "Pd", "Pd", "Pd", "Pd", "Pd", "Pd", "Pd", "Pd", "Pd", "Pd", "Pd", "Pd", "Pd", "Pd", "Pd", "Pd", "Pd", "Pd", "Pd", "Pd", "Pd", "Pd", "Pd", "Pd", "Pd", "Pd", "Pd", "Pd", "Pd"], "cell": [[8.290332, 0.0, 0.0], [0.0, 8.290332, 0.0], [0.0, -0.829033, 21.45435]], "positions": [[0.696214, 4.900341, 16.180923], [2.074832, 0.817044, 17.344541], [0.696214, 3.075548, 17.993809], [2.071348, 5.421767, 18.477199], [0.696214, -0.609042, 19.161101], [2.067467, 1.700296, 19.919009], [0.696214, 4.026965, 20.463799], [2.065247, 6.305335, 21.089517], [0.696214, 1.123991, 0.379396], [2.065637, 3.460442, 0.990215], [0.696214, 5.769205, 1.540406], [2.075637, 8.077066, 2.317088], [0.696214, 2.040681, 3.015458], [2.080222, 4.429483, 3.533558], [0.696214, 6.667668, 4.152983], [2.073975, 2.576324, 5.309905], [2.07575, 7.171257, 15.629037], [0.696214, 1.233422, 15.039248], [2.077515, 3.482568, 14.352861], [0.696214, 5.80701, 13.638764], [2.078592, -0.164373, 13.036039], [0.696214, 2.132545, 12.400464], [2.077281, 4.425607, 11.713774], [0.696214, 6.730942, 11.052726], [2.077986, 0.748439, 10.44141], [0.696214, 3.052577, 9.779267], [2.077938, 5.344784, 9.092627], [0.696214, 7.643523, 8.459433], [2.07737, 1.673172, 7.854978], [0.696214, 3.995555, 7.139597], [2.077119, 6.243628, 6.454053], [0.696214, 0.307498, 5.869206], [3.456589, 4.908879, 16.175775], [4.84138, 0.785628, 17.341252], [3.465986, 3.040607, 17.929607], [4.84138, 5.409379, 18.468432], [3.459928, -0.622408, 19.169222], [4.84138, 1.692999, 19.907073], [3.426313, 4.02149, 20.47453], [4.84138, 6.323416, 21.108606], [3.460715, 1.146048, 0.386047], [4.84138, 3.466698, 1.008772], [3.461169, 5.794388, 1.583145], [4.84138, 8.091306, 2.330891], [3.461299, 2.042185, 3.030805], [4.84138, 4.432701, 3.554426], [3.457935, 6.679719, 4.15821], [4.84138, 2.573594, 5.316954], [4.84138, 7.167426, 15.6112], [3.460159, 1.237288, 15.044017], [4.84138, 3.484764, 14.350542], [3.458271, 5.806772, 13.634791], [4.84138, -0.162519, 13.032104], [3.459087, 2.133176, 12.400995], [4.84138, 4.425392, 11.712945], [3.459215, 6.730554, 11.052011], [4.84138, 0.748297, 10.4413], [3.459233, 3.052943, 9.779654], [4.84138, 5.345033, 9.092635], [3.459516, 7.642692, 8.459975], [4.84138, 1.673089, 7.859324], [3.459172, 3.994724, 7.13937], [4.84138, 6.242634, 6.453607], [3.459219, 0.312723, 5.87524], [6.226171, 4.908879, 16.175775], [7.607928, 0.817044, 17.344541], [6.216774, 3.040607, 17.929607], [7.611413, 5.421767, 18.477199], [6.222832, -0.622408, 19.169222], [7.615293, 1.700296, 19.919009], [6.256448, 4.02149, 20.47453], [7.617513, 6.305335, 21.089517], [6.222045, 1.146048, 0.386047], [7.617123, 3.460442, 0.990215], [6.221591, 5.794388, 1.583145], [7.607123, 8.077066, 2.317088], [6.221461, 2.042185, 3.030805], [7.602538, 4.429483, 3.533558], [6.224825, 6.679719, 4.15821], [7.608785, 2.576324, 5.309905], [7.60701, 7.171257, 15.629037], [6.222601, 1.237288, 15.044017], [7.605245, 3.482568, 14.352861], [6.224489, 5.806772, 13.634791], [7.604168, -0.164373, 13.036039], [6.223673, 2.133176, 12.400995], [7.605479, 4.425607, 11.713774], [6.223545, 6.730554, 11.052011], [7.604774, 0.748439, 10.44141], [6.223527, 3.052943, 9.779654], [7.604822, 5.344784, 9.092627], [6.223244, 7.642692, 8.459975], [7.60539, 1.673172, 7.854978], [6.223588, 3.994724, 7.13937], [7.605641, 6.243628, 6.454053], [6.223541, 0.312723, 5.87524]]}}, {"cell": "Σ9(221) tilt boundary with one Zn", "site": "in place of one Pd, 0.0 Å from site 6, with like sites only 2.76 Å apart, 11 neighbours at 2.65–2.78 Å and the next at 3.86", "energy_from_the_grain_eV": -0.006, "k_mesh": [4, 4, 2], "energy_eV": -666964.6954447243, "stress_GPa": [[1.5921, -0.0, 0.0], [-0.0, 0.4851, 0.0286], [0.0, 0.0286, -0.3227]], "total_site_moment_bohr_magnetons": 0.0, "start_made_by": "relaxation in the learned potential PET-OMat", "start_angstrom": {"symbols": ["Pd", "Pd", "Pd", "Pd", "Pd", "Pd", "Pd", "Pd", "Pd", "Pd", "Pd", "Pd", "Pd", "Pd", "Pd", "Pd", "Pd", "Pd", "Pd", "Pd", "Pd", "Pd", "Pd", "Pd", "Pd", "Pd", "Pd", "Pd", "Pd", "Pd", "Pd", "Pd", "Pd", "Pd", "Pd", "Pd", "Pd", "Pd", "Pd", "Pd", "Pd", "Pd", "Pd", "Pd", "Pd", "Pd", "Pd", "Pd", "Pd", "Pd", "Pd", "Pd", "Pd", "Pd", "Pd", "Pd", "Pd", "Pd", "Pd", "Pd", "Pd", "Pd", "Pd", "Pd", "Pd", "Pd", "Pd", "Pd", "Pd", "Pd", "Pd", "Pd", "Pd", "Pd", "Pd", "Zn", "Pd", "Pd", "Pd", "Pd", "Pd", "Pd", "Pd", "Pd", "Pd", "Pd", "Pd", "Pd", "Pd", "Pd", "Pd", "Pd", "Pd", "Pd", "Pd", "Pd"], "cell": [[8.290332, 0.0, 0.0], [0.0, 8.290332, 0.0], [0.0, -0.829033, 21.45435]], "positions": [[0.695213, 4.892852, 16.170161], [2.076631, 0.818114, 17.333718], [0.69618, 3.05372, 17.952382], [2.077036, 5.436968, 18.454764], [0.695272, -0.611056, 19.164302], [2.078578, 1.679861, 19.913338], [0.696877, 4.027399, 20.4896], [2.080381, 6.334153, 21.093586], [0.684448, 1.125606, 0.415276], [2.076411, 3.428411, 1.021558], [0.687669, 5.801988, 1.582523], [2.058459, 8.076864, 2.326038], [0.678576, 1.996648, 3.048495], [2.079117, 4.433753, 3.540208], [0.664899, 6.684133, 4.130984], [2.076429, 2.589141, 5.314999], [2.077837, 7.166269, 15.632535], [0.695515, 1.234951, 15.034084], [2.077723, 3.478773, 14.341285], [0.696353, 5.805339, 13.639628], [2.077863, -0.165195, 13.037594], [0.696569, 2.127356, 12.388858], [2.078113, 4.427957, 11.707317], [0.696467, 6.737462, 11.060119], [2.07767, 0.744379, 10.425415], [0.696563, 3.055887, 9.781581], [2.078716, 5.355687, 9.096808], [0.695952, 7.643638, 8.445834], [2.077842, 1.67856, 7.848125], [0.697765, 4.004536, 7.147903], [2.07977, 6.247615, 6.445709], [0.698132, 0.313654, 5.858733], [3.459658, 4.893023, 16.168998], [4.842685, 0.818114, 17.333718], [3.459658, 3.054964, 17.946888], [4.84228, 5.436968, 18.454764], [3.459658, -0.611217, 19.149816], [4.840738, 1.679861, 19.913338], [3.459658, 4.019309, 20.482962], [4.838935, 6.334153, 21.093586], [3.459658, 1.125163, 0.391835], [4.842905, 3.428411, 1.021558], [3.459658, 5.788403, 1.57382], [4.860857, 8.076864, 2.326038], [3.459658, 2.021095, 3.037896], [4.840199, 4.433753, 3.540208], [3.459658, 6.677198, 4.147701], [4.842887, 2.589141, 5.314999], [4.841479, 7.166269, 15.632535], [3.459658, 1.234958, 15.031417], [4.841593, 3.478773, 14.341285], [3.459658, 5.805254, 13.638386], [4.841453, -0.165195, 13.037594], [3.459658, 2.127987, 12.386984], [4.841203, 4.427957, 11.707317], [3.459658, 6.738352, 11.059135], [4.841646, 0.744379, 10.425415], [3.459658, 3.056412, 9.777926], [4.8406, 5.355687, 9.096808], [3.459658, 7.648274, 8.446947], [4.841474, 1.67856, 7.848125], [3.459658, 4.005987, 7.141986], [4.839546, 6.247615, 6.445709], [3.459658, 0.319191, 5.854664], [6.224103, 4.892852, 16.170161], [7.604824, 0.816244, 17.340335], [6.223136, 3.05372, 17.952382], [7.604824, 5.434575, 18.458822], [6.224044, -0.611056, 19.164302], [7.604824, 1.681, 19.927008], [6.222439, 4.027399, 20.4896], [7.604824, 6.3429, 21.119057], [6.234868, 1.125606, 0.415276], [7.604824, 3.448081, 1.027286], [6.231647, 5.801988, 1.582523], [7.604824, 8.077945, 2.310642], [6.24074, 1.996648, 3.048495], [7.604824, 4.41098, 3.553539], [6.254417, 6.684133, 4.130984], [7.604824, 2.58196, 5.337638], [7.604824, 7.167206, 15.634427], [6.223801, 1.234951, 15.034084], [7.604824, 3.478473, 14.341637], [6.222963, 5.805339, 13.639628], [7.604824, -0.16559, 13.039207], [6.222747, 2.127356, 12.388858], [7.604824, 4.427338, 11.709969], [6.222849, 6.737462, 11.060119], [7.604824, 0.742853, 10.428772], [6.222753, 3.055887, 9.781581], [7.604824, 5.353953, 9.100683], [6.223364, 7.643638, 8.445834], [7.604824, 1.674202, 7.857622], [6.221551, 4.004536, 7.147903], [7.604824, 6.240174, 6.444119], [6.221184, 0.313654, 5.858733]]}, "relaxed_by_dft_angstrom": {"symbols": ["Pd", "Pd", "Pd", "Pd", "Pd", "Pd", "Pd", "Pd", "Pd", "Pd", "Pd", "Pd", "Pd", "Pd", "Pd", "Pd", "Pd", "Pd", "Pd", "Pd", "Pd", "Pd", "Pd", "Pd", "Pd", "Pd", "Pd", "Pd", "Pd", "Pd", "Pd", "Pd", "Pd", "Pd", "Pd", "Pd", "Pd", "Pd", "Pd", "Pd", "Pd", "Pd", "Pd", "Pd", "Pd", "Pd", "Pd", "Pd", "Pd", "Pd", "Pd", "Pd", "Pd", "Pd", "Pd", "Pd", "Pd", "Pd", "Pd", "Pd", "Pd", "Pd", "Pd", "Pd", "Pd", "Pd", "Pd", "Pd", "Pd", "Pd", "Pd", "Pd", "Pd", "Pd", "Pd", "Zn", "Pd", "Pd", "Pd", "Pd", "Pd", "Pd", "Pd", "Pd", "Pd", "Pd", "Pd", "Pd", "Pd", "Pd", "Pd", "Pd", "Pd", "Pd", "Pd", "Pd"], "cell": [[8.290332, 0.0, 0.0], [0.0, 8.290332, 0.0], [0.0, -0.829033, 21.45435]], "positions": [[0.694586, 4.899441, 16.172334], [2.075153, 0.795874, 17.339806], [0.695904, 3.041553, 17.94495], [2.077433, 5.420223, 18.456013], [0.69441, -0.621416, 19.17507], [2.078403, 1.676624, 19.912204], [0.697047, 4.023164, 20.490194], [2.080544, 6.326421, 21.098087], [0.682375, 1.125579, 0.417018], [2.073424, 3.429745, 1.025674], [0.683794, 5.80651, 1.586305], [2.05763, 8.084936, 2.316497], [0.675065, 1.994092, 3.054938], [2.076403, 4.447381, 3.544324], [0.661503, 6.707504, 4.119858], [2.078459, 2.5899, 5.311872], [2.07704, 7.165826, 15.616966], [0.695315, 1.235025, 15.043008], [2.07806, 3.481409, 14.34709], [0.696192, 5.806429, 13.63342], [2.077705, -0.162919, 13.031256], [0.696432, 2.132352, 12.397706], [2.077795, 4.427172, 11.709951], [0.696705, 6.732774, 11.048825], [2.077347, 0.750312, 10.434736], [0.69685, 3.057278, 9.779099], [2.079003, 5.352457, 9.088158], [0.696702, 7.643155, 8.448965], [2.077851, 1.679323, 7.852593], [0.698021, 4.006754, 7.144271], [2.078633, 6.251284, 6.433493], [0.696911, 0.318546, 5.86776], [3.459658, 4.902089, 16.169997], [4.844163, 0.795874, 17.339806], [3.459658, 3.040313, 17.929927], [4.841883, 5.420223, 18.456013], [3.459658, -0.624336, 19.152446], [4.840913, 1.676624, 19.912204], [3.459658, 4.009914, 20.476032], [4.838772, 6.326421, 21.098087], [3.459658, 1.123584, 0.382746], [4.845892, 3.429745, 1.025674], [3.459658, 5.786401, 1.57017], [4.861686, 8.084936, 2.316497], [3.459658, 2.034967, 3.034082], [4.842913, 4.447381, 3.544324], [3.459658, 6.698364, 4.139205], [4.840857, 2.5899, 5.311872], [4.842276, 7.165826, 15.616966], [3.459658, 1.234842, 15.040584], [4.841256, 3.481409, 14.34709], [3.459658, 5.806882, 13.630676], [4.841611, -0.162919, 13.031256], [3.459658, 2.132763, 12.395925], [4.841521, 4.427172, 11.709951], [3.459658, 6.734097, 11.048455], [4.841969, 0.750312, 10.434736], [3.459658, 3.057902, 9.776632], [4.840313, 5.352457, 9.088158], [3.459658, 7.647201, 8.451571], [4.841465, 1.679323, 7.852593], [3.459658, 4.006308, 7.138985], [4.840683, 6.251284, 6.433493], [3.459658, 0.322301, 5.864517], [6.22473, 4.899441, 16.172334], [7.604824, 0.796452, 17.34984], [6.223412, 3.041553, 17.94495], [7.604824, 5.417189, 18.465893], [6.224906, -0.621416, 19.17507], [7.604824, 1.680678, 19.933851], [6.222269, 4.023164, 20.490194], [7.604824, 6.341936, 21.129563], [6.236941, 1.125579, 0.417018], [7.604824, 3.452309, 1.035907], [6.235522, 5.80651, 1.586305], [7.604824, 8.08984, 2.303076], [6.244251, 1.994092, 3.054938], [7.604824, 4.417799, 3.561635], [6.257813, 6.707504, 4.119858], [7.604824, 2.582327, 5.33921], [7.604824, 7.167674, 15.6227], [6.224001, 1.235025, 15.043008], [7.604824, 3.480449, 14.347628], [6.223124, 5.806429, 13.63342], [7.604824, -0.16398, 13.034093], [6.222884, 2.132352, 12.397706], [7.604824, 4.426984, 11.713021], [6.222611, 6.732774, 11.048825], [7.604824, 0.747644, 10.438658], [6.222466, 3.057278, 9.779099], [7.604824, 5.350083, 9.093351], [6.222614, 7.643155, 8.448965], [7.604824, 1.673841, 7.864136], [6.221295, 4.006754, 7.144271], [7.604824, 6.243257, 6.435645], [6.222405, 0.318546, 5.86776]]}}, {"cell": "Σ9(221) tilt boundary with one Zn", "site": "interstitial, with like sites only 2.75 Å apart, 8 neighbours at 2.35–2.55 Å and the next at 3.43", "energy_from_the_grain_eV": 0.316, "k_mesh": [4, 4, 2], "energy_eV": -673950.0022577507, "stress_GPa": [[0.16, -0.0, -0.0], [-0.0, -1.1754, 0.0983], [-0.0, 0.0983, -2.6538]], "total_site_moment_bohr_magnetons": 0.0, "start_made_by": "relaxation in the learned potential PET-OMat", "start_angstrom": {"symbols": ["Pd", "Pd", "Pd", "Pd", "Pd", "Pd", "Pd", "Pd", "Pd", "Pd", "Pd", "Pd", "Pd", "Pd", "Pd", "Pd", "Pd", "Pd", "Pd", "Pd", "Pd", "Pd", "Pd", "Pd", "Pd", "Pd", "Pd", "Pd", "Pd", "Pd", "Pd", "Pd", "Pd", "Pd", "Pd", "Pd", "Pd", "Pd", "Pd", "Pd", "Pd", "Pd", "Pd", "Pd", "Pd", "Pd", "Pd", "Pd", "Pd", "Pd", "Pd", "Pd", "Pd", "Pd", "Pd", "Pd", "Pd", "Pd", "Pd", "Pd", "Pd", "Pd", "Pd", "Pd", "Pd", "Pd", "Pd", "Pd", "Pd", "Pd", "Pd", "Pd", "Pd", "Pd", "Pd", "Pd", "Pd", "Pd", "Pd", "Pd", "Pd", "Pd", "Pd", "Pd", "Pd", "Pd", "Pd", "Pd", "Pd", "Pd", "Pd", "Pd", "Pd", "Pd", "Pd", "Pd", "Zn"], "cell": [[8.290332, 0.0, 0.0], [0.0, 8.290332, 0.0], [0.0, -0.829033, 21.45435]], "positions": [[0.695744, 4.875764, 16.176152], [2.104832, 0.821255, 17.341057], [0.695744, 3.039655, 17.966235], [2.063125, 5.468993, 18.476794], [0.695744, -0.597378, 19.166615], [2.063241, 1.657562, 19.973823], [0.695744, 4.022523, 20.498111], [2.067133, 6.337434, 21.13751], [0.695744, 1.123498, 0.436646], [2.073763, 3.442963, 1.050845], [0.695744, 5.785643, 1.602685], [2.075763, 8.084887, 2.370273], [0.695744, 2.03295, 3.05814], [2.076051, 4.418991, 3.5727], [0.695744, 6.649297, 4.169516], [2.071977, 2.572159, 5.327838], [2.057448, 7.164794, 15.625021], [0.695744, 1.240489, 15.03902], [2.087474, 3.46998, 14.328291], [0.695744, 5.785906, 13.634727], [2.056538, -0.176684, 12.997832], [0.695744, 2.125359, 12.381225], [2.081079, 4.424172, 11.691434], [0.695744, 6.717536, 11.039696], [2.068207, 0.740017, 10.397749], [0.695744, 3.052583, 9.773729], [2.077458, 5.347847, 9.082296], [0.695744, 7.637731, 8.439219], [2.073097, 1.67028, 7.837726], [0.695744, 3.995921, 7.142173], [2.074733, 6.237916, 6.456734], [0.695744, 0.302507, 5.853417], [3.441362, 4.921, 16.179046], [4.84091, 0.621014, 17.403773], [3.361883, 3.095011, 18.147671], [4.84091, 5.446702, 18.492511], [3.43825, -0.619424, 19.236515], [4.84091, 1.670094, 19.963807], [3.462305, 4.050443, 20.580967], [4.84091, 6.349865, 21.156016], [3.459328, 1.136095, 0.444427], [4.84091, 3.442402, 1.065304], [3.458745, 5.799792, 1.630615], [4.84091, 8.092548, 2.382353], [3.4565, 2.035824, 3.063168], [4.84091, 4.426296, 3.582631], [3.453482, 6.65309, 4.173947], [4.84091, 2.572016, 5.320742], [4.84091, 7.141183, 15.544543], [3.436818, 1.154662, 14.935408], [4.84091, 3.598949, 14.032997], [3.43615, 5.842298, 13.589696], [4.84091, -0.161701, 12.951408], [3.444815, 2.118428, 12.305966], [4.84091, 4.480284, 11.570498], [3.450642, 6.753465, 11.006124], [4.84091, 0.751235, 10.366285], [3.453964, 3.0579, 9.729789], [4.84091, 5.369608, 9.033423], [3.454913, 7.650854, 8.416679], [4.84091, 1.675781, 7.820415], [3.456379, 4.000839, 7.117729], [4.84091, 6.242526, 6.439799], [3.45733, 0.311768, 5.841861], [6.240458, 4.921, 16.179046], [7.576988, 0.821255, 17.341057], [6.319936, 3.095011, 18.147671], [7.618694, 5.468993, 18.476794], [6.24357, -0.619424, 19.236515], [7.618578, 1.657562, 19.973823], [6.219514, 4.050443, 20.580967], [7.614686, 6.337434, 21.13751], [6.222492, 1.136095, 0.444427], [7.608057, 3.442963, 1.050845], [6.223075, 5.799792, 1.630615], [7.606057, 8.084887, 2.370273], [6.225319, 2.035824, 3.063168], [7.605769, 4.418991, 3.5727], [6.228337, 6.65309, 4.173947], [7.609843, 2.572159, 5.327838], [7.624371, 7.164794, 15.625021], [6.245002, 1.154662, 14.935408], [7.594345, 3.46998, 14.328291], [6.245669, 5.842298, 13.589696], [7.625282, -0.176684, 12.997832], [6.237005, 2.118428, 12.305966], [7.600741, 4.424172, 11.691434], [6.231178, 6.753465, 11.006124], [7.613613, 0.740017, 10.397749], [6.227856, 3.0579, 9.729789], [7.604361, 5.347847, 9.082296], [6.226906, 7.650854, 8.416679], [7.608723, 1.67028, 7.837726], [6.22544, 4.000839, 7.117729], [7.607087, 6.237916, 6.456734], [6.224489, 0.311768, 5.841861], [4.84091, 2.781154, 16.246872]]}, "relaxed_by_dft_angstrom": {"symbols": ["Pd", "Pd", "Pd", "Pd", "Pd", "Pd", "Pd", "Pd", "Pd", "Pd", "Pd", "Pd", "Pd", "Pd", "Pd", "Pd", "Pd", "Pd", "Pd", "Pd", "Pd", "Pd", "Pd", "Pd", "Pd", "Pd", "Pd", "Pd", "Pd", "Pd", "Pd", "Pd", "Pd", "Pd", "Pd", "Pd", "Pd", "Pd", "Pd", "Pd", "Pd", "Pd", "Pd", "Pd", "Pd", "Pd", "Pd", "Pd", "Pd", "Pd", "Pd", "Pd", "Pd", "Pd", "Pd", "Pd", "Pd", "Pd", "Pd", "Pd", "Pd", "Pd", "Pd", "Pd", "Pd", "Pd", "Pd", "Pd", "Pd", "Pd", "Pd", "Pd", "Pd", "Pd", "Pd", "Pd", "Pd", "Pd", "Pd", "Pd", "Pd", "Pd", "Pd", "Pd", "Pd", "Pd", "Pd", "Pd", "Pd", "Pd", "Pd", "Pd", "Pd", "Pd", "Pd", "Pd", "Zn"], "cell": [[8.290332, 0.0, 0.0], [0.0, 8.290332, 0.0], [0.0, -0.829033, 21.45435]], "positions": [[0.695744, 4.88073, 16.181185], [2.099532, 0.804586, 17.343092], [0.695744, 3.030082, 17.965774], [2.06645, 5.455583, 18.473763], [0.695744, -0.607562, 19.16772], [2.064596, 1.651451, 19.974864], [0.695744, 4.016034, 20.497371], [2.06784, 6.334758, 21.138173], [0.695744, 1.124068, 0.431145], [2.074034, 3.445151, 1.054856], [0.695744, 5.786849, 1.600673], [2.075865, 8.095738, 2.361974], [0.695744, 2.047603, 3.059039], [2.076086, 4.431588, 3.581974], [0.695744, 6.671454, 4.161951], [2.071908, 2.571574, 5.3304], [2.061247, 7.161906, 15.616379], [0.695744, 1.235785, 15.044633], [2.083836, 3.471907, 14.333755], [0.695744, 5.787832, 13.635136], [2.05821, -0.176197, 12.99714], [0.695744, 2.125337, 12.391312], [2.080628, 4.422743, 11.696651], [0.695744, 6.711912, 11.034949], [2.067998, 0.741506, 10.409706], [0.695744, 3.05113, 9.775438], [2.07792, 5.344049, 9.076918], [0.695744, 7.634467, 8.445884], [2.072682, 1.668628, 7.846522], [0.695744, 3.99516, 7.143119], [2.075334, 6.238351, 6.446705], [0.695744, 0.306, 5.867406], [3.444898, 4.917087, 16.175834], [4.84091, 0.629251, 17.394546], [3.36553, 3.079428, 18.137618], [4.84091, 5.430181, 18.492137], [3.440262, -0.628835, 19.228319], [4.84091, 1.664302, 19.965025], [3.460654, 4.044547, 20.574235], [4.84091, 6.347144, 21.154028], [3.459852, 1.138239, 0.438917], [4.84091, 3.445498, 1.065727], [3.459308, 5.799132, 1.626976], [4.84091, 8.102666, 2.372143], [3.456764, 2.048764, 3.065181], [4.84091, 4.437651, 3.591031], [3.453802, 6.676208, 4.163498], [4.84091, 2.571846, 5.323328], [4.84091, 7.144523, 15.537546], [3.437357, 1.162715, 14.944309], [4.84091, 3.595533, 14.046759], [3.437833, 5.841243, 13.584326], [4.84091, -0.158097, 12.947597], [3.445095, 2.123414, 12.313729], [4.84091, 4.480271, 11.575042], [3.451311, 6.749185, 10.99788], [4.84091, 0.755678, 10.373632], [3.454086, 3.058036, 9.729827], [4.84091, 5.3665, 9.027239], [3.455086, 7.649202, 8.42041], [4.84091, 1.674597, 7.826463], [3.45607, 3.999742, 7.118289], [4.84091, 6.239164, 6.428945], [3.457785, 0.314355, 5.854245], [6.236922, 4.917087, 16.175834], [7.582288, 0.804586, 17.343092], [6.316289, 3.079428, 18.137618], [7.61537, 5.455583, 18.473763], [6.241558, -0.628835, 19.228319], [7.617224, 1.651451, 19.974864], [6.221165, 4.044547, 20.574235], [7.61398, 6.334758, 21.138173], [6.221968, 1.138239, 0.438917], [7.607786, 3.445151, 1.054856], [6.222512, 5.799132, 1.626976], [7.605955, 8.095738, 2.361974], [6.225056, 2.048764, 3.065181], [7.605734, 4.431588, 3.581974], [6.228018, 6.676208, 4.163498], [7.609912, 2.571574, 5.3304], [7.620573, 7.161906, 15.616379], [6.244463, 1.162715, 14.944309], [7.597983, 3.471907, 14.333755], [6.243987, 5.841243, 13.584326], [7.62361, -0.176197, 12.99714], [6.236724, 2.123414, 12.313729], [7.601191, 4.422743, 11.696651], [6.230509, 6.749185, 10.99788], [7.613822, 0.741506, 10.409706], [6.227734, 3.058036, 9.729827], [7.603899, 5.344049, 9.076918], [6.226734, 7.649202, 8.42041], [7.609138, 1.668628, 7.846522], [6.225749, 3.999742, 7.118289], [7.606485, 6.238351, 6.446705], [6.224035, 0.314355, 5.854245], [4.84091, 2.784012, 16.248897]]}}, {"cell": "clean Σ5(100) twist boundary", "k_mesh": [4, 4, 2], "energy_eV": -698565.9906423743, "stress_GPa": [[2.1605, 0.0, -0.0], [0.0, 2.1605, -0.0], [-0.0, -0.0, -0.3227]], "total_site_moment_bohr_magnetons": 0.0, "start_made_by": "relaxation in the learned potential PET-OMat", "start_angstrom": {"symbols": ["Pd", "Pd", "Pd", "Pd", "Pd", "Pd", "Pd", "Pd", "Pd", "Pd", "Pd", "Pd", "Pd", "Pd", "Pd", "Pd", "Pd", "Pd", "Pd", "Pd", "Pd", "Pd", "Pd", "Pd", "Pd", "Pd", "Pd", "Pd", "Pd", "Pd", "Pd", "Pd", "Pd", "Pd", "Pd", "Pd", "Pd", "Pd", "Pd", "Pd", "Pd", "Pd", "Pd", "Pd", "Pd", "Pd", "Pd", "Pd", "Pd", "Pd", "Pd", "Pd", "Pd", "Pd", "Pd", "Pd", "Pd", "Pd", "Pd", "Pd", "Pd", "Pd", "Pd", "Pd", "Pd", "Pd", "Pd", "Pd", "Pd", "Pd", "Pd", "Pd", "Pd", "Pd", "Pd", "Pd", "Pd", "Pd", "Pd", "Pd", "Pd", "Pd", "Pd", "Pd", "Pd", "Pd", "Pd", "Pd", "Pd", "Pd", "Pd", "Pd", "Pd", "Pd", "Pd", "Pd", "Pd", "Pd", "Pd", "Pd"], "cell": [[8.290332, -2.763444, 0.0], [2.763444, 8.290332, 0.0], [0.0, 0.0, 20.149965]], "positions": [[8.56476, 2.975949, 16.29639], [3.108449, 2.921573, 16.29639], [2.983496, 5.668816, 16.29639], [0.290629, 0.087552, 16.29639], [8.57286, 0.150028, 16.052648], [9.954582, 4.295194, 18.255777], [4.441888, 4.322598, 18.193083], [7.218542, 1.517556, 18.193083], [1.636847, 1.545944, 18.193083], [1.650056, 4.267791, 18.193083], [0.291042, 0.158407, 0.010565], [8.57286, 0.150028, 0.010565], [8.564347, 2.905094, 0.010565], [3.037594, 2.921986, 0.010565], [3.054351, 5.668403, 0.010565], [1.636847, 1.545944, 1.978013], [1.650056, 4.267791, 1.978013], [9.954582, 4.295194, 1.915319], [4.441888, 4.322598, 1.978013], [7.218542, 1.517556, 1.978013], [3.108449, 2.921573, 3.874706], [2.983496, 5.668816, 3.874706], [5.817517, 2.850996, 3.874706], [8.57286, 0.150028, 4.118448], [8.56476, 2.975949, 3.874706], [8.25255, 2.039318, 13.949689], [2.171818, 3.233783, 13.949689], [9.954582, 4.295194, 14.193431], [6.683571, -0.170282, 13.949689], [0.602839, 1.024183, 13.949689], [1.945682, 5.154667, 12.052995], [4.146263, 3.435722, 12.052995], [6.331666, 1.813182, 12.052995], [8.57286, 0.150028, 11.990302], [8.050611, 4.013763, 12.052995], [6.626639, -0.1281, 10.085548], [0.560657, 0.967251, 10.085548], [8.294732, 2.09625, 10.085548], [2.22875, 3.191601, 10.085548], [9.954582, 4.295194, 10.085548], [8.57286, 0.150028, 8.180794], [2.523723, 1.250319, 8.118101], [1.945682, 5.154667, 8.118101], [4.146263, 3.435722, 8.118101], [6.331666, 1.813182, 8.118101], [2.171818, 3.233783, 6.221407], [9.954582, 4.295194, 5.977665], [6.683571, -0.170282, 6.221407], [0.602839, 1.024183, 6.221407], [8.25255, 2.039318, 6.221407], [3.037872, 0.212505, 16.29639], [8.635337, 5.685017, 16.29639], [5.74694, 0.141928, 16.29639], [5.817517, 2.850996, 16.29639], [5.809416, 5.676916, 16.052648], [4.427694, 1.53175, 18.255777], [7.205332, -1.20429, 18.193083], [4.455098, 7.044445, 18.193083], [7.163735, 4.309388, 18.193083], [4.4135, -1.259097, 18.193083], [5.81793, 2.921851, 0.010565], [5.809416, 5.676916, 0.010565], [3.037459, 0.14165, 0.010565], [8.564482, 5.68543, 0.010565], [5.817795, 0.141515, 0.010565], [7.163735, 4.309388, 1.978013], [4.4135, -1.259097, 1.978013], [4.427694, 1.53175, 1.915319], [7.205332, -1.20429, 1.978013], [4.455098, 7.044445, 1.978013], [8.635337, 5.685017, 3.874706], [5.74694, 0.141928, 3.874706], [0.290629, 0.087552, 3.874706], [5.809416, 5.676916, 4.118448], [3.037872, 0.212505, 3.874706], [2.725662, -0.724126, 13.949689], [7.698706, 5.997227, 13.949689], [4.427694, 1.53175, 14.193431], [3.920127, 5.356606, 13.949689], [6.129727, 3.787627, 13.949689], [4.709126, -0.372221, 12.052995], [6.909707, -2.091166, 12.052995], [3.568222, 7.34007, 12.052995], [5.809416, 5.676916, 11.990302], [2.523723, 1.250319, 12.052995], [3.863195, 5.398788, 10.085548], [6.087545, 3.730695, 10.085548], [2.767844, -0.667194, 10.085548], [7.755638, 5.955045, 10.085548], [4.427694, 1.53175, 10.085548], [5.809416, 5.676916, 8.180794], [8.050611, 4.013763, 8.118101], [4.709126, -0.372221, 8.118101], [6.909707, -2.091166, 8.118101], [3.568222, 7.34007, 8.118101], [7.698706, 5.997227, 6.221407], [4.427694, 1.53175, 5.977665], [3.920127, 5.356606, 6.221407], [6.129727, 3.787627, 6.221407], [2.725662, -0.724126, 6.221407]]}, "relaxed_by_dft_angstrom": {"symbols": ["Pd", "Pd", "Pd", "Pd", "Pd", "Pd", "Pd", "Pd", "Pd", "Pd", "Pd", "Pd", "Pd", "Pd", "Pd", "Pd", "Pd", "Pd", "Pd", "Pd", "Pd", "Pd", "Pd", "Pd", "Pd", "Pd", "Pd", "Pd", "Pd", "Pd", "Pd", "Pd", "Pd", "Pd", "Pd", "Pd", "Pd", "Pd", "Pd", "Pd", "Pd", "Pd", "Pd", "Pd", "Pd", "Pd", "Pd", "Pd", "Pd", "Pd", "Pd", "Pd", "Pd", "Pd", "Pd", "Pd", "Pd", "Pd", "Pd", "Pd", "Pd", "Pd", "Pd", "Pd", "Pd", "Pd", "Pd", "Pd", "Pd", "Pd", "Pd", "Pd", "Pd", "Pd", "Pd", "Pd", "Pd", "Pd", "Pd", "Pd", "Pd", "Pd", "Pd", "Pd", "Pd", "Pd", "Pd", "Pd", "Pd", "Pd", "Pd", "Pd", "Pd", "Pd", "Pd", "Pd", "Pd", "Pd", "Pd", "Pd"], "cell": [[8.290332, -2.763444, 0.0], [2.763444, 8.290332, 0.0], [0.0, 0.0, 20.149965]], "positions": [[8.561936, 2.984952, 16.293233], [3.117452, 2.924397, 16.293233], [2.974493, 5.665992, 16.293233], [0.293453, 0.078549, 16.293233], [8.57286, 0.150028, 16.050389], [9.954582, 4.295194, 18.257148], [4.439693, 4.324836, 18.194437], [7.22078, 1.519752, 18.194437], [1.634609, 1.543749, 18.194437], [1.652252, 4.265553, 18.194437], [0.287101, 0.160391, 0.010565], [8.57286, 0.150028, 0.010565], [8.568288, 2.90311, 0.010565], [3.03561, 2.918045, 0.010565], [3.056334, 5.672344, 0.010565], [1.634609, 1.543749, 1.976659], [1.652252, 4.265553, 1.976659], [9.954582, 4.295194, 1.913948], [4.439693, 4.324836, 1.976659], [7.22078, 1.519752, 1.976659], [3.117452, 2.924397, 3.877863], [2.974493, 5.665992, 3.877863], [5.820341, 2.841993, 3.877863], [8.57286, 0.150028, 4.120707], [8.561936, 2.984952, 3.877863], [8.244889, 2.03381, 13.952845], [2.16631, 3.241444, 13.952845], [9.954582, 4.295194, 14.19569], [6.689079, -0.177943, 13.952845], [0.6105, 1.029691, 13.952845], [1.948781, 5.15514, 12.051642], [4.143164, 3.435249, 12.051642], [6.331193, 1.816281, 12.051642], [8.57286, 0.150028, 11.988931], [8.051084, 4.010664, 12.051642], [6.627417, -0.123757, 10.085548], [0.556313, 0.968029, 10.085548], [8.299075, 2.095472, 10.085548], [2.227972, 3.187257, 10.085548], [9.954582, 4.295194, 10.085548], [8.57286, 0.150028, 8.182165], [2.524196, 1.24722, 8.119454], [1.948781, 5.15514, 8.119454], [4.143164, 3.435249, 8.119454], [6.331193, 1.816281, 8.119454], [2.16631, 3.241444, 6.21825], [9.954582, 4.295194, 5.975406], [6.689079, -0.177943, 6.21825], [0.6105, 1.029691, 6.21825], [8.244889, 2.03381, 6.21825], [3.035048, 0.221508, 16.293233], [8.64434, 5.687841, 16.293233], [5.737937, 0.139104, 16.293233], [5.820341, 2.841993, 16.293233], [5.809416, 5.676916, 16.050389], [4.427694, 1.53175, 18.257148], [7.203137, -1.202052, 18.194437], [4.457336, 7.04664, 18.194437], [7.161497, 4.307193, 18.194437], [4.415696, -1.261335, 18.194437], [5.813989, 2.923835, 0.010565], [5.809416, 5.676916, 0.010565], [3.0414, 0.139666, 0.010565], [8.562498, 5.681489, 0.010565], [5.819778, 0.145456, 0.010565], [7.161497, 4.307193, 1.976659], [4.415696, -1.261335, 1.976659], [4.427694, 1.53175, 1.913948], [7.203137, -1.202052, 1.976659], [4.457336, 7.04664, 1.976659], [8.64434, 5.687841, 3.877863], [5.737937, 0.139104, 3.877863], [0.293453, 0.078549, 3.877863], [5.809416, 5.676916, 4.120707], [3.035048, 0.221508, 3.877863], [2.718001, -0.729634, 13.952845], [7.693198, 6.004888, 13.952845], [4.427694, 1.53175, 14.19569], [3.925635, 5.348945, 13.952845], [6.137388, 3.793135, 13.952845], [4.712225, -0.371748, 12.051642], [6.906608, -2.091639, 12.051642], [3.567749, 7.343169, 12.051642], [5.809416, 5.676916, 11.988931], [2.524196, 1.24722, 12.051642], [3.863973, 5.403131, 10.085548], [6.083201, 3.731473, 10.085548], [2.772187, -0.667972, 10.085548], [7.75486, 5.950701, 10.085548], [4.427694, 1.53175, 10.085548], [5.809416, 5.676916, 8.182165], [8.051084, 4.010664, 8.119454], [4.712225, -0.371748, 8.119454], [6.906608, -2.091639, 8.119454], [3.567749, 7.343169, 8.119454], [7.693198, 6.004888, 6.21825], [4.427694, 1.53175, 5.975406], [3.925635, 5.348945, 6.21825], [6.137388, 3.793135, 6.21825], [2.718001, -0.729634, 6.21825]]}}, {"cell": "Σ5(100) twist boundary with one Zn", "site": "in place of one Pd, 0.0 Å from site 3, with like sites only 2.72 Å apart, 12 neighbours at 2.67–2.86 Å and the next at 3.86", "energy_from_the_grain_eV": -0.05, "k_mesh": [4, 4, 2], "energy_eV": -694907.5348041944, "stress_GPa": [[2.3512, 0.0008, -0.0094], [0.0008, 2.3495, -0.0307], [-0.0094, -0.0307, -0.0932]], "total_site_moment_bohr_magnetons": 0.0, "start_made_by": "relaxation in the learned potential PET-OMat", "start_angstrom": {"symbols": ["Pd", "Pd", "Pd", "Pd", "Pd", "Pd", "Pd", "Pd", "Pd", "Pd", "Pd", "Pd", "Pd", "Pd", "Pd", "Pd", "Pd", "Pd", "Pd", "Pd", "Pd", "Pd", "Pd", "Pd", "Pd", "Pd", "Pd", "Pd", "Pd", "Pd", "Pd", "Pd", "Pd", "Pd", "Pd", "Pd", "Pd", "Pd", "Pd", "Pd", "Pd", "Pd", "Pd", "Pd", "Pd", "Pd", "Pd", "Pd", "Pd", "Pd", "Pd", "Pd", "Pd", "Pd", "Pd", "Pd", "Pd", "Pd", "Pd", "Pd", "Pd", "Pd", "Pd", "Pd", "Pd", "Pd", "Pd", "Pd", "Pd", "Pd", "Pd", "Pd", "Pd", "Pd", "Pd", "Pd", "Pd", "Pd", "Pd", "Pd", "Zn", "Pd", "Pd", "Pd", "Pd", "Pd", "Pd", "Pd", "Pd", "Pd", "Pd", "Pd", "Pd", "Pd", "Pd", "Pd", "Pd", "Pd", "Pd", "Pd"], "cell": [[8.290332, -2.763444, 0.0], [2.763444, 8.290332, 0.0], [0.0, 0.0, 20.149965]], "positions": [[8.56496, 2.99323, 16.287322], [3.120628, 2.929489, 16.296917], [2.97998, 5.671176, 16.292888], [0.299889, 0.083599, 16.289899], [8.57847, 0.155002, 16.052611], [9.958026, 4.303116, 18.254381], [4.445807, 4.331531, 18.196191], [7.226541, 1.528889, 18.195364], [1.639582, 1.550085, 18.19644], [1.657027, 4.27412, 18.19708], [0.291656, 0.166376, 0.012943], [8.57794, 0.156585, 0.013946], [8.573738, 2.910949, 0.01295], [3.040622, 2.924602, 0.01399], [3.061563, 5.679895, 0.012468], [1.639474, 1.549675, 1.981745], [1.657525, 4.272063, 1.980779], [9.959165, 4.301409, 1.919487], [4.444414, 4.330579, 1.980422], [7.226196, 1.526698, 1.980928], [3.121834, 2.93154, 3.884986], [2.979967, 5.672168, 3.88251], [5.825227, 2.848479, 3.883596], [8.57586, 0.155227, 4.126291], [8.566517, 2.990577, 3.885488], [8.231096, 2.021598, 13.953651], [2.17228, 3.244734, 13.953941], [9.94635, 4.304765, 14.19385], [6.662606, -0.182792, 13.938296], [0.607503, 1.037996, 13.948121], [1.944534, 5.15673, 12.058898], [4.142743, 3.445022, 12.055974], [6.300039, 1.782535, 12.062751], [8.574178, 0.147745, 11.996355], [8.045542, 4.002775, 12.058224], [6.607526, -0.129682, 10.108294], [0.555659, 0.968616, 10.098652], [8.29007, 2.085491, 10.098589], [2.232938, 3.183403, 10.097623], [9.944519, 4.296119, 10.096221], [8.574587, 0.147267, 8.193185], [2.527136, 1.245921, 8.131004], [1.944873, 5.154195, 8.129909], [4.142353, 3.43847, 8.130542], [6.326204, 1.810052, 8.132433], [2.165278, 3.240931, 6.225524], [9.950084, 4.2963, 5.984031], [6.687949, -0.179891, 6.224143], [0.606735, 1.031465, 6.229668], [8.24038, 2.032005, 6.225391], [3.041853, 0.226586, 16.294844], [8.650378, 5.702343, 16.283425], [5.747267, 0.150901, 16.294494], [5.821117, 2.850882, 16.291007], [5.818273, 5.684487, 16.044326], [4.433731, 1.538052, 18.260885], [7.208829, -1.195257, 18.195908], [4.462595, 7.052469, 18.194804], [7.168057, 4.315538, 18.192567], [4.42233, -1.255718, 18.194309], [5.819688, 2.931053, 0.013768], [5.815479, 5.68318, 0.013472], [3.046281, 0.145221, 0.013456], [8.568144, 5.687941, 0.013377], [5.825607, 0.151822, 0.013778], [7.167237, 4.313624, 1.981934], [4.420507, -1.255434, 1.981158], [4.432066, 1.538107, 1.918429], [7.20801, -1.196824, 1.98117], [4.461656, 7.052916, 1.980605], [8.648995, 5.69541, 3.885532], [5.743668, 0.145959, 3.881111], [0.298337, 0.083894, 3.8855], [5.810884, 5.682118, 4.126659], [3.040144, 0.226658, 3.883558], [2.730845, -0.718021, 13.944058], [7.684033, 6.016697, 13.932182], [4.427425, 1.523331, 14.189573], [3.929622, 5.359732, 13.951002], [6.133445, 3.793583, 13.944901], [4.695755, -0.369927, 12.067135], [6.885648, -2.078787, 12.051336], [3.563755, 7.348249, 12.058885], [5.822029, 5.698615, 11.990636], [2.551255, 1.231682, 12.063021], [3.863861, 5.410949, 10.095989], [6.080448, 3.727719, 10.101001], [2.783803, -0.663861, 10.104068], [7.748266, 5.966423, 10.106581], [4.427483, 1.514579, 10.108263], [5.80854, 5.680949, 8.194804], [8.044776, 4.005301, 8.130548], [4.709304, -0.37154, 8.119047], [6.897084, -2.089499, 8.133296], [3.560495, 7.345973, 8.129771], [7.688508, 6.000591, 6.225432], [4.427257, 1.534237, 5.980633], [3.920706, 5.35235, 6.227147], [6.13122, 3.793341, 6.229309], [2.712004, -0.727748, 6.223598]]}, "relaxed_by_dft_angstrom": {"symbols": ["Pd", "Pd", "Pd", "Pd", "Pd", "Pd", "Pd", "Pd", "Pd", "Pd", "Pd", "Pd", "Pd", "Pd", "Pd", "Pd", "Pd", "Pd", "Pd", "Pd", "Pd", "Pd", "Pd", "Pd", "Pd", "Pd", "Pd", "Pd", "Pd", "Pd", "Pd", "Pd", "Pd", "Pd", "Pd", "Pd", "Pd", "Pd", "Pd", "Pd", "Pd", "Pd", "Pd", "Pd", "Pd", "Pd", "Pd", "Pd", "Pd", "Pd", "Pd", "Pd", "Pd", "Pd", "Pd", "Pd", "Pd", "Pd", "Pd", "Pd", "Pd", "Pd", "Pd", "Pd", "Pd", "Pd", "Pd", "Pd", "Pd", "Pd", "Pd", "Pd", "Pd", "Pd", "Pd", "Pd", "Pd", "Pd", "Pd", "Pd", "Zn", "Pd", "Pd", "Pd", "Pd", "Pd", "Pd", "Pd", "Pd", "Pd", "Pd", "Pd", "Pd", "Pd", "Pd", "Pd", "Pd", "Pd", "Pd", "Pd"], "cell": [[8.290332, -2.763444, 0.0], [2.763444, 8.290332, 0.0], [0.0, 0.0, 20.149965]], "positions": [[8.566524, 2.996447, 16.285494], [3.117314, 2.925571, 16.296611], [2.980403, 5.671525, 16.293054], [0.299399, 0.087639, 16.289371], [8.581294, 0.157155, 16.050752], [9.956398, 4.304894, 18.251741], [4.445823, 4.330905, 18.194523], [7.22725, 1.532214, 18.194443], [1.640153, 1.550786, 18.196532], [1.657024, 4.27552, 18.19581], [0.291149, 0.167067, 0.01208], [8.578184, 0.158671, 0.013197], [8.572791, 2.913212, 0.012046], [3.041673, 2.924793, 0.014214], [3.060451, 5.679743, 0.011837], [1.639353, 1.550331, 1.981045], [1.657074, 4.272916, 1.980724], [9.958705, 4.301711, 1.91928], [4.44485, 4.33116, 1.980825], [7.22618, 1.527633, 1.981173], [3.120501, 2.930444, 3.883884], [2.981095, 5.673328, 3.882815], [5.824179, 2.850135, 3.884281], [8.576971, 0.152697, 4.1257], [8.566803, 2.988834, 3.885985], [8.23241, 2.022786, 13.952348], [2.175289, 3.243685, 13.951774], [9.946217, 4.307131, 14.190854], [6.653306, -0.179882, 13.935153], [0.59939, 1.037692, 13.943437], [1.944381, 5.157446, 12.058893], [4.142925, 3.446822, 12.056726], [6.293164, 1.771225, 12.064703], [8.574681, 0.148965, 11.997502], [8.044343, 4.00055, 12.055671], [6.603538, -0.134576, 10.112127], [0.559105, 0.969179, 10.102728], [8.287116, 2.080921, 10.100347], [2.236741, 3.181723, 10.10022], [9.941355, 4.298121, 10.097354], [8.579883, 0.145423, 8.193153], [2.529549, 1.244691, 8.13164], [1.944671, 5.153605, 8.130902], [4.145833, 3.440003, 8.133921], [6.327152, 1.804305, 8.135365], [2.170529, 3.238544, 6.22671], [9.9506, 4.294866, 5.985135], [6.689096, -0.182933, 6.225121], [0.609161, 1.029224, 6.229278], [8.243148, 2.029443, 6.226142], [3.042264, 0.220692, 16.297288], [8.64841, 5.708125, 16.278209], [5.753211, 0.154966, 16.297706], [5.822212, 2.855191, 16.289532], [5.817888, 5.684674, 16.040131], [4.433961, 1.539483, 18.258746], [7.210101, -1.193607, 18.195135], [4.460066, 7.051808, 18.193904], [7.168099, 4.319106, 18.189848], [4.421799, -1.254063, 18.193176], [5.819914, 2.931647, 0.013236], [5.815505, 5.683101, 0.012066], [3.045364, 0.145353, 0.012276], [8.567819, 5.68991, 0.012507], [5.82456, 0.153087, 0.013306], [7.166848, 4.314379, 1.982278], [4.419701, -1.255046, 1.981549], [4.432077, 1.537591, 1.919425], [7.207443, -1.195791, 1.980167], [4.461378, 7.053264, 1.979873], [8.648024, 5.695233, 3.885079], [5.745668, 0.146762, 3.882177], [0.297064, 0.085123, 3.884749], [5.812145, 5.680972, 4.128597], [3.04007, 0.22518, 3.883813], [2.74053, -0.711854, 13.939999], [7.683541, 6.011897, 13.922515], [4.427645, 1.521738, 14.189607], [3.927263, 5.36873, 13.950845], [6.128019, 3.788762, 13.938178], [4.692039, -0.372111, 12.064475], [6.880031, -2.072855, 12.049831], [3.562146, 7.350447, 12.058847], [5.81978, 5.699851, 11.993345], [2.55859, 1.230885, 12.067228], [3.863913, 5.414556, 10.097021], [6.078541, 3.725916, 10.105279], [2.786942, -0.662532, 10.110458], [7.744386, 5.970575, 10.112761], [4.428391, 1.508041, 10.110564], [5.809192, 5.682251, 8.195527], [8.042019, 4.002584, 8.134914], [4.708204, -0.374817, 8.119329], [6.897335, -2.088625, 8.136236], [3.55905, 7.346789, 8.130251], [7.691476, 5.99429, 6.226992], [4.429132, 1.533159, 5.981911], [3.921818, 5.352141, 6.227197], [6.1312, 3.788353, 6.232644], [2.716573, -0.729928, 6.223841]]}}, {"cell": "Σ5(100) twist boundary with one Zn", "site": "in place of one Pd, 0.1 Å from site 1, with like sites only 2.55 Å apart, 10 neighbours at 2.48–2.86 Å and the next at 3.61", "energy_from_the_grain_eV": -0.022, "k_mesh": [4, 4, 2], "energy_eV": -694907.5066976607, "stress_GPa": [[2.3577, -0.0176, 0.164], [-0.0176, 2.3542, 0.0894], [0.164, 0.0894, -0.0572]], "total_site_moment_bohr_magnetons": 0.0, "start_made_by": "relaxation in the learned potential PET-OMat", "start_angstrom": {"symbols": ["Pd", "Pd", "Pd", "Pd", "Pd", "Pd", "Pd", "Pd", "Pd", "Pd", "Pd", "Pd", "Pd", "Pd", "Pd", "Pd", "Pd", "Pd", "Pd", "Pd", "Pd", "Pd", "Pd", "Pd", "Pd", "Pd", "Pd", "Pd", "Pd", "Pd", "Pd", "Pd", "Pd", "Pd", "Pd", "Pd", "Pd", "Pd", "Pd", "Pd", "Pd", "Pd", "Pd", "Pd", "Pd", "Pd", "Pd", "Pd", "Pd", "Pd", "Pd", "Zn", "Pd", "Pd", "Pd", "Pd", "Pd", "Pd", "Pd", "Pd", "Pd", "Pd", "Pd", "Pd", "Pd", "Pd", "Pd", "Pd", "Pd", "Pd", "Pd", "Pd", "Pd", "Pd", "Pd", "Pd", "Pd", "Pd", "Pd", "Pd", "Pd", "Pd", "Pd", "Pd", "Pd", "Pd", "Pd", "Pd", "Pd", "Pd", "Pd", "Pd", "Pd", "Pd", "Pd", "Pd", "Pd", "Pd", "Pd", "Pd"], "cell": [[8.290332, -2.763444, 0.0], [2.763444, 8.290332, 0.0], [0.0, 0.0, 20.149965]], "positions": [[8.545186, 3.011521, 16.284273], [3.097937, 2.916379, 16.305268], [2.960542, 5.650969, 16.296047], [0.234099, 0.063181, 16.291819], [8.551482, 0.136432, 16.049978], [9.926744, 4.29096, 18.253685], [4.427584, 4.313022, 18.19572], [7.199436, 1.50246, 18.171806], [1.596147, 1.534698, 18.189293], [1.629108, 4.263322, 18.193134], [0.259712, 0.155432, 0.007237], [8.548615, 0.145729, 0.006634], [8.547549, 2.895139, 0.006294], [3.015633, 2.906497, 0.005958], [3.04285, 5.661146, 0.012184], [1.613426, 1.539697, 1.975701], [1.636871, 4.261669, 1.976605], [9.94065, 4.28705, 1.916006], [4.42455, 4.314519, 1.978218], [7.202402, 1.510382, 1.978221], [3.101598, 2.917061, 3.877567], [2.961569, 5.657047, 3.884343], [5.804077, 2.837721, 3.880949], [8.56316, 0.150224, 4.123727], [8.546564, 2.980381, 3.880163], [8.27868, 2.050945, 13.948299], [2.190108, 3.261433, 13.956786], [9.941812, 4.327844, 14.232375], [6.733804, -0.142795, 13.9454], [0.648862, 1.04057, 13.968315], [1.969957, 5.17673, 12.05826], [4.169786, 3.45718, 12.064066], [6.355178, 1.839928, 12.057057], [8.601904, 0.160227, 11.989163], [8.073976, 4.0445, 12.069489], [6.648935, -0.110737, 10.095512], [0.579525, 0.977924, 10.094414], [8.319593, 2.113611, 10.094095], [2.251831, 3.201883, 10.093625], [9.973585, 4.314337, 10.095716], [8.590752, 0.160893, 8.191422], [2.542793, 1.259971, 8.127505], [1.967075, 5.169741, 8.129691], [4.161446, 3.44953, 8.124982], [6.348576, 1.831789, 8.127897], [2.180115, 3.25593, 6.224881], [9.961675, 4.304117, 5.979662], [6.70292, -0.160524, 6.223866], [0.62664, 1.041495, 6.218461], [8.262455, 2.04552, 6.229197], [2.998285, 0.225644, 16.291994], [8.620602, 5.65618, 16.363861], [5.689575, 0.089831, 16.261232], [5.800666, 2.831994, 16.289537], [5.825466, 5.676234, 16.056084], [4.410477, 1.508894, 18.248337], [7.156312, -1.223794, 18.16585], [4.432495, 7.039381, 18.191388], [7.146714, 4.304176, 18.183943], [4.393577, -1.283259, 18.179521], [5.794185, 2.903896, 0.00886], [5.792367, 5.666657, 0.011254], [3.01494, 0.133756, 0.009135], [8.540561, 5.67212, 0.016247], [5.798561, 0.130575, 0.003824], [7.144452, 4.295766, 1.97659], [4.397028, -1.267949, 1.977973], [4.408981, 1.520424, 1.915344], [7.184472, -1.207048, 1.978789], [4.438949, 7.039796, 1.978026], [8.628986, 5.678904, 3.876512], [5.72292, 0.129783, 3.886139], [0.277544, 0.076031, 3.881943], [5.799964, 5.676831, 4.122913], [3.01818, 0.219499, 3.878461], [2.757281, -0.727019, 13.950737], [7.758284, 6.037699, 14.05547], [4.443683, 1.544815, 14.199395], [3.943204, 5.372585, 13.963209], [6.176252, 3.818442, 13.970172], [4.74452, -0.366786, 12.066502], [6.927245, -2.077501, 12.073032], [3.588437, 7.358849, 12.066817], [5.841167, 5.691984, 12.008129], [2.555131, 1.259276, 12.05917], [3.884367, 5.420936, 10.094567], [6.103826, 3.751534, 10.095711], [2.797071, -0.65709, 10.097165], [7.777317, 5.966065, 10.091392], [4.450535, 1.547515, 10.094637], [5.825736, 5.689403, 8.187494], [8.067554, 4.026075, 8.125609], [4.731583, -0.3582, 8.1274], [6.925354, -2.077866, 8.12294], [3.585119, 7.357822, 8.126185], [7.706354, 6.020203, 6.222198], [4.433977, 1.541109, 5.98037], [3.938048, 5.364714, 6.222889], [6.152992, 3.803568, 6.217285], [2.733691, -0.717451, 6.225971]]}, "relaxed_by_dft_angstrom": {"symbols": ["Pd", "Pd", "Pd", "Pd", "Pd", "Pd", "Pd", "Pd", "Pd", "Pd", "Pd", "Pd", "Pd", "Pd", "Pd", "Pd", "Pd", "Pd", "Pd", "Pd", "Pd", "Pd", "Pd", "Pd", "Pd", "Pd", "Pd", "Pd", "Pd", "Pd", "Pd", "Pd", "Pd", "Pd", "Pd", "Pd", "Pd", "Pd", "Pd", "Pd", "Pd", "Pd", "Pd", "Pd", "Pd", "Pd", "Pd", "Pd", "Pd", "Pd", "Pd", "Zn", "Pd", "Pd", "Pd", "Pd", "Pd", "Pd", "Pd", "Pd", "Pd", "Pd", "Pd", "Pd", "Pd", "Pd", "Pd", "Pd", "Pd", "Pd", "Pd", "Pd", "Pd", "Pd", "Pd", "Pd", "Pd", "Pd", "Pd", "Pd", "Pd", "Pd", "Pd", "Pd", "Pd", "Pd", "Pd", "Pd", "Pd", "Pd", "Pd", "Pd", "Pd", "Pd", "Pd", "Pd", "Pd", "Pd", "Pd", "Pd"], "cell": [[8.290332, -2.763444, 0.0], [2.763444, 8.290332, 0.0], [0.0, 0.0, 20.149965]], "positions": [[8.545627, 3.026291, 16.280947], [3.095096, 2.912792, 16.305468], [2.962022, 5.642987, 16.297217], [0.2182, 0.062113, 16.289184], [8.55167, 0.136361, 16.046093], [9.926403, 4.289867, 18.251675], [4.42935, 4.310344, 18.195971], [7.198648, 1.502443, 18.165056], [1.591255, 1.534187, 18.186414], [1.626775, 4.26413, 18.189185], [0.257443, 0.155888, 0.006193], [8.547159, 0.148088, 0.003559], [8.547509, 2.895619, 0.004036], [3.014386, 2.904797, 0.005501], [3.045155, 5.657663, 0.011492], [1.610264, 1.540556, 1.975436], [1.637666, 4.262286, 1.975713], [9.941071, 4.287517, 1.912631], [4.427439, 4.312302, 1.980022], [7.200864, 1.509212, 1.977325], [3.100187, 2.915075, 3.877024], [2.963883, 5.658275, 3.884518], [5.806332, 2.835001, 3.881217], [8.564052, 0.151996, 4.123706], [8.54975, 2.978108, 3.878242], [8.278658, 2.059082, 13.948515], [2.187616, 3.265729, 13.95854], [9.946107, 4.326857, 14.227846], [6.737475, -0.13311, 13.941091], [0.654691, 1.039127, 13.970595], [1.966149, 5.17892, 12.057715], [4.167263, 3.459598, 12.066849], [6.353884, 1.844026, 12.058768], [8.604459, 0.163573, 11.990162], [8.073319, 4.048949, 12.070715], [6.650615, -0.111312, 10.097825], [0.583113, 0.977891, 10.09499], [8.31752, 2.114638, 10.094145], [2.251468, 3.202669, 10.093014], [9.97356, 4.315979, 10.096517], [8.591425, 0.159965, 8.190235], [2.543935, 1.258945, 8.128098], [1.964783, 5.170903, 8.129251], [4.161876, 3.450072, 8.125078], [6.349411, 1.832072, 8.12911], [2.18111, 3.254731, 6.225488], [9.961717, 4.304127, 5.979647], [6.702835, -0.160928, 6.224091], [0.628457, 1.038491, 6.218452], [8.263416, 2.046188, 6.229312], [2.992679, 0.225013, 16.292737], [8.607257, 5.653153, 16.380732], [5.68825, 0.077603, 16.256335], [5.799809, 2.832939, 16.289787], [5.82821, 5.680795, 16.056207], [4.410261, 1.508244, 18.246191], [7.152998, -1.225592, 18.159195], [4.427639, 7.038756, 18.188439], [7.147009, 4.306563, 18.183517], [4.389304, -1.281458, 18.17697], [5.794442, 2.899975, 0.008588], [5.79296, 5.665411, 0.010852], [3.010474, 0.133207, 0.007691], [8.539842, 5.673448, 0.010067], [5.796416, 0.128456, 0.00032], [7.146274, 4.294789, 1.97413], [4.395064, -1.269335, 1.977637], [4.405703, 1.51684, 1.916641], [7.181716, -1.206463, 1.97609], [4.437894, 7.03898, 1.978774], [8.6272, 5.674333, 3.8753], [5.721447, 0.126135, 3.88641], [0.274045, 0.079838, 3.880038], [5.803054, 5.674399, 4.122516], [3.014598, 0.217481, 3.879694], [2.770901, -0.730135, 13.949066], [7.782153, 6.031055, 14.07106], [4.442181, 1.543401, 14.201347], [3.941019, 5.381147, 13.962629], [6.17068, 3.824217, 13.972097], [4.748287, -0.367155, 12.071337], [6.933886, -2.076424, 12.075809], [3.592667, 7.358775, 12.068516], [5.844215, 5.692369, 12.012585], [2.556301, 1.259981, 12.061204], [3.883337, 5.420787, 10.095315], [6.102967, 3.754527, 10.097759], [2.798736, -0.658477, 10.09919], [7.778943, 5.969022, 10.094129], [4.451466, 1.548503, 10.095988], [5.826725, 5.69024, 8.187828], [8.066088, 4.027732, 8.126506], [4.7335, -0.358477, 8.128856], [6.927569, -2.078333, 8.123001], [3.586038, 7.356737, 8.127173], [7.708208, 6.018495, 6.222344], [4.434208, 1.538525, 5.981263], [3.937068, 5.366123, 6.22393], [6.151433, 3.802135, 6.21793], [2.738274, -0.719678, 6.227569]]}}, {"cell": "Σ5(100) twist boundary with one Zn", "site": "in place of one Pd, 0.0 Å from site 4, 12 neighbours at 2.70–2.75 Å and the next at 3.81", "energy_from_the_grain_eV": 0.096, "k_mesh": [4, 4, 2], "energy_eV": -694907.389633167, "stress_GPa": [[2.3342, 0.0, -0.0], [0.0, 2.3342, -0.0], [-0.0, -0.0, -0.1393]], "total_site_moment_bohr_magnetons": 0.0, "start_made_by": "relaxation in the learned potential PET-OMat", "start_angstrom": {"symbols": ["Pd", "Pd", "Pd", "Pd", "Pd", "Pd", "Pd", "Pd", "Pd", "Pd", "Pd", "Pd", "Pd", "Pd", "Pd", "Pd", "Pd", "Pd", "Pd", "Pd", "Pd", "Pd", "Pd", "Pd", "Pd", "Pd", "Pd", "Pd", "Pd", "Pd", "Pd", "Pd", "Pd", "Pd", "Pd", "Pd", "Pd", "Pd", "Pd", "Pd", "Pd", "Pd", "Pd", "Pd", "Pd", "Pd", "Pd", "Pd", "Pd", "Pd", "Pd", "Pd", "Pd", "Pd", "Pd", "Zn", "Pd", "Pd", "Pd", "Pd", "Pd", "Pd", "Pd", "Pd", "Pd", "Pd", "Pd", "Pd", "Pd", "Pd", "Pd", "Pd", "Pd", "Pd", "Pd", "Pd", "Pd", "Pd", "Pd", "Pd", "Pd", "Pd", "Pd", "Pd", "Pd", "Pd", "Pd", "Pd", "Pd", "Pd", "Pd", "Pd", "Pd", "Pd", "Pd", "Pd", "Pd", "Pd", "Pd", "Pd"], "cell": [[8.290332, -2.763444, 0.0], [2.763444, 8.290332, 0.0], [0.0, 0.0, 20.149965]], "positions": [[8.55626, 2.990611, 16.304146], [3.12384, 2.928038, 16.315418], [2.973019, 5.663068, 16.304146], [0.300563, 0.079827, 16.304146], [8.573577, 0.153497, 16.064318], [9.955299, 4.298663, 18.263921], [4.438523, 4.296445, 18.202073], [7.189638, 1.525107, 18.202073], [1.667185, 1.545331, 18.202073], [1.64255, 4.270033, 18.198588], [0.298893, 0.159014, 0.011415], [8.573577, 0.153497, 0.008068], [8.55793, 2.911425, 0.011415], [3.048376, 2.905179, -0.005517], [3.052204, 5.664737, 0.011415], [1.643569, 1.543676, 1.972514], [1.645282, 4.26727, 1.977111], [9.955299, 4.298663, 1.913473], [4.436868, 4.320061, 1.972514], [7.213253, 1.526762, 1.972514], [3.114603, 2.927563, 3.881868], [2.971153, 5.665171, 3.87863], [5.820755, 2.849027, 3.881868], [8.573577, 0.153497, 4.120533], [8.558363, 2.992477, 3.87863], [8.246957, 2.038749, 13.96138], [2.167481, 3.239411, 13.959841], [9.955299, 4.298663, 14.203457], [6.689341, -0.168973, 13.959841], [0.609866, 1.031689, 13.96138], [1.948622, 5.157424, 12.059437], [4.142947, 3.438746, 12.059036], [6.331938, 1.820683, 12.059036], [8.573577, 0.153497, 11.994999], [8.050616, 4.015008, 12.059437], [6.628702, -0.119911, 10.09151], [0.557249, 0.970713, 10.091612], [8.299573, 2.099725, 10.091612], [2.228121, 3.190348, 10.09151], [9.955299, 4.298663, 10.092496], [8.573577, 0.153497, 8.187124], [2.524755, 1.249781, 8.124419], [1.949249, 5.158968, 8.124106], [4.142973, 3.438876, 8.124419], [6.332068, 1.820657, 8.124419], [2.165939, 3.244309, 6.222936], [9.955299, 4.298663, 5.978925], [6.690884, -0.173871, 6.222936], [0.610976, 1.032214, 6.220153], [8.245847, 2.038224, 6.220153], [3.035593, 0.230648, 16.315418], [8.647248, 5.697702, 16.304146], [5.732983, 0.1424, 16.315418], [5.82123, 2.83979, 16.315418], [5.810133, 5.680385, 16.064318], [4.428411, 1.535219, 18.264185], [7.214273, -1.199595, 18.198588], [4.457041, 7.039689, 18.198588], [7.163226, 4.321081, 18.198588], [4.418299, -1.226007, 18.202073], [5.798371, 2.915255, -0.005517], [5.810133, 5.680385, 0.008068], [3.058452, 0.155184, -0.005517], [8.568061, 5.696033, 0.011415], [5.808445, 0.16526, -0.005517], [7.160462, 4.318348, 1.977111], [4.419955, -1.249623, 1.972514], [4.428411, 1.535219, 1.92556], [7.211541, -1.196832, 1.977111], [4.459804, 7.042422, 1.977111], [8.649114, 5.695599, 3.87863], [5.74222, 0.142875, 3.881868], [0.298459, 0.077961, 3.87863], [5.810133, 5.680385, 4.120533], [3.036067, 0.221411, 3.881868], [2.72422, -0.725711, 13.959841], [7.695385, 6.007006, 13.96138], [4.428411, 1.535219, 14.212869], [3.924881, 5.353764, 13.96138], [6.132603, 3.796149, 13.959841], [4.713876, -0.368308, 12.059036], [6.908201, -2.086986, 12.059437], [3.569651, 7.345762, 12.059437], [5.810133, 5.680385, 11.994999], [2.524885, 1.249755, 12.059036], [3.863905, 5.406381, 10.091612], [6.08354, 3.73551, 10.09151], [2.773282, -0.665072, 10.09151], [7.756362, 5.954388, 10.091612], [4.428411, 1.535219, 10.09147], [5.810133, 5.680385, 8.187124], [8.05216, 4.014381, 8.124106], [4.71385, -0.368438, 8.124419], [6.907573, -2.08853, 8.124106], [3.568107, 7.346389, 8.124106], [7.69486, 6.008116, 6.220153], [4.428411, 1.535219, 5.980034], [3.925406, 5.352654, 6.220153], [6.137501, 3.797691, 6.222936], [2.719321, -0.727253, 6.222936]]}, "relaxed_by_dft_angstrom": {"symbols": ["Pd", "Pd", "Pd", "Pd", "Pd", "Pd", "Pd", "Pd", "Pd", "Pd", "Pd", "Pd", "Pd", "Pd", "Pd", "Pd", "Pd", "Pd", "Pd", "Pd", "Pd", "Pd", "Pd", "Pd", "Pd", "Pd", "Pd", "Pd", "Pd", "Pd", "Pd", "Pd", "Pd", "Pd", "Pd", "Pd", "Pd", "Pd", "Pd", "Pd", "Pd", "Pd", "Pd", "Pd", "Pd", "Pd", "Pd", "Pd", "Pd", "Pd", "Pd", "Pd", "Pd", "Pd", "Pd", "Zn", "Pd", "Pd", "Pd", "Pd", "Pd", "Pd", "Pd", "Pd", "Pd", "Pd", "Pd", "Pd", "Pd", "Pd", "Pd", "Pd", "Pd", "Pd", "Pd", "Pd", "Pd", "Pd", "Pd", "Pd", "Pd", "Pd", "Pd", "Pd", "Pd", "Pd", "Pd", "Pd", "Pd", "Pd", "Pd", "Pd", "Pd", "Pd", "Pd", "Pd", "Pd", "Pd", "Pd", "Pd"], "cell": [[8.290332, -2.763444, 0.0], [2.763444, 8.290332, 0.0], [0.0, 0.0, 20.149965]], "positions": [[8.555539, 2.988566, 16.308862], [3.118116, 2.920983, 16.318916], [2.975065, 5.662346, 16.308862], [0.301284, 0.081872, 16.308862], [8.573577, 0.153497, 16.0652], [9.955299, 4.298663, 18.263949], [4.435009, 4.288284, 18.201761], [7.181476, 1.528621, 18.201761], [1.675347, 1.541817, 18.201761], [1.637919, 4.269961, 18.198501], [0.303784, 0.156635, 0.009928], [8.573577, 0.153497, 0.004915], [8.553038, 2.913803, 0.009928], [3.048889, 2.901839, -0.010102], [3.049827, 5.659846, 0.009928], [1.647475, 1.540883, 1.968812], [1.639065, 4.267908, 1.977333], [9.955299, 4.298663, 1.91419], [4.434075, 4.316156, 1.968812], [7.209348, 1.529555, 1.968812], [3.110083, 2.922586, 3.879848], [2.968781, 5.661005, 3.879519], [5.815778, 2.853547, 3.879848], [8.573577, 0.153497, 4.118963], [8.554197, 2.99485, 3.879519], [8.250924, 2.037283, 13.963647], [2.175446, 3.234847, 13.959489], [9.955299, 4.298663, 14.208227], [6.681376, -0.164409, 13.959489], [0.605899, 1.033155, 13.963647], [1.94863, 5.158039, 12.062917], [4.143678, 3.440339, 12.057163], [6.333531, 1.819952, 12.057163], [8.573577, 0.153497, 11.997754], [8.051231, 4.015, 12.062917], [6.629861, -0.121392, 10.092295], [0.556801, 0.970455, 10.092575], [8.300021, 2.099983, 10.092575], [2.226961, 3.19183, 10.092295], [9.955299, 4.298663, 10.09392], [8.573577, 0.153497, 8.185771], [2.524106, 1.250055, 8.125396], [1.949163, 5.159015, 8.123914], [4.143247, 3.439524, 8.125396], [6.332717, 1.820383, 8.125396], [2.167796, 3.243716, 6.222648], [9.955299, 4.298663, 5.978558], [6.689026, -0.173278, 6.222648], [0.610069, 1.032463, 6.220504], [8.246754, 2.037975, 6.220504], [3.042648, 0.224924, 16.318916], [8.645202, 5.698424, 16.308862], [5.738706, 0.149455, 16.318916], [5.814175, 2.845514, 16.318916], [5.810133, 5.680385, 16.0652], [4.428411, 1.535219, 18.266448], [7.218904, -1.199523, 18.198501], [4.457113, 7.035059, 18.198501], [7.163153, 4.325711, 18.198501], [4.421813, -1.217846, 18.201761], [5.795031, 2.914741, -0.010102], [5.810133, 5.680385, 0.004915], [3.061791, 0.155697, -0.010102], [8.570439, 5.700924, 0.009928], [5.807934, 0.168599, -0.010102], [7.1611, 4.324565, 1.977333], [4.422747, -1.245718, 1.968812], [4.428411, 1.535219, 1.921673], [7.217757, -1.19747, 1.977333], [4.459167, 7.036205, 1.977333], [8.651486, 5.699765, 3.879519], [5.74674, 0.147852, 3.879848], [0.302625, 0.075588, 3.879519], [5.810133, 5.680385, 4.118963], [3.041044, 0.216891, 3.879848], [2.728784, -0.717746, 13.959489], [7.693919, 6.003039, 13.963647], [4.428411, 1.535219, 14.198903], [3.926347, 5.357731, 13.963647], [6.128039, 3.788184, 13.959489], [4.713144, -0.369901, 12.057163], [6.908193, -2.087601, 12.062917], [3.569035, 7.34577, 12.062917], [5.810133, 5.680385, 11.997754], [2.523291, 1.250486, 12.057163], [3.863647, 5.406829, 10.092575], [6.085022, 3.736669, 10.092295], [2.771801, -0.666231, 10.092295], [7.75662, 5.953941, 10.092575], [4.428411, 1.535219, 10.089922], [5.810133, 5.680385, 8.185771], [8.052207, 4.014467, 8.123914], [4.713576, -0.369086, 8.125396], [6.907659, -2.088577, 8.123914], [3.568059, 7.346303, 8.123914], [7.694611, 6.007208, 6.220504], [4.428411, 1.535219, 5.982478], [3.925655, 5.353562, 6.220504], [6.136908, 3.795834, 6.222648], [2.719915, -0.725396, 6.222648]]}}], "run_times": ["r²SCAN equation of state in the DFT code (1 atoms): 6 s on 16 vCPUs (AMD EPYC).", "vibrations with the learned potential PET-OMat (108 atoms): 68 s on 16 vCPUs (Intel Xeon).", "search for sites, and vibrations, with the learned potential PET-OMat, 4 runs (88 to 108 atoms): 117 to 170 s each on 16 vCPUs (AMD EPYC, Intel Xeon).", "r²SCAN relaxation, 15 runs (88 to 108 atoms): 31 to 686 s each on 16 vCPUs (AMD EPYC, Intel Xeon).", "search for the boundary's structure with the learned potential PET-OMat, 3 runs (88 to 100 atoms): 54 to 67 s each on 16 vCPUs (AMD EPYC, Intel Xeon)."]}